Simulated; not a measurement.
{"series": "The resistance that Cu adds to conductors' grain boundaries", "what_changes": "the conductor and its boundary, and with them the coverage, which is the calculated one nearest 3 guests per nm²", "about": "These values are gathered from the members' own records, and the series may have further members that aren't given here. A pair of members is compared in the methods that have both. The methods disagree on it if two put it in opposite orders, each by more than any stated margin, and it's otherwise too close to tell if one is within that margin. Signs are counted likewise. A percentage is null where the mean size is within the margin. Agreement between methods doesn't show that they're right.", "quantities": [{"quantity": "the added specific resistance, in fΩ m²", "methods_and_checks": [{"for": ["Cu at the (10-11)[1-210] symmetric tilt boundary of Ru (hcp), 2.53 per nm²", "Cu at the (10-12)[1-210] symmetric tilt boundary of Ru (hcp), 2.92 per nm²", "Cu at the (10-13)[1-210] symmetric tilt boundary of Ru (hcp), 2.25 per nm²", "Cu at the (11-21)[1-100] symmetric tilt boundary of Ru (hcp), 2.39 per nm²", "Cu at the (11-22)[1-100] symmetric tilt boundary of Ru (hcp), 4.23 per nm²", "Cu at the (11-23)[1-100] symmetric tilt boundary of Ru (hcp), 3.63 per nm²", "Cu at the (11-24)[1-100] symmetric tilt boundary of Ru (hcp), 3.1 per nm²", "Cu at the (20-21)[1-210] symmetric tilt boundary of Ru (hcp), 4.18 per nm²", "Cu at the (21-31) twin boundary of Ru (hcp), 3.21 per nm²", "Cu at the Σ11 (113)[1-10] symmetric tilt boundary of Al (fcc), 2.52 per nm²", "Cu at the Σ11 (113)[1-10] symmetric tilt boundary of Mo (bcc), 3.04 per nm²", "Cu at the Σ11 (113)[1-10] symmetric tilt boundary of Rh (fcc), 2.78 per nm²", "Cu at the Σ11 (332)[1-10] symmetric tilt boundary of Mo (bcc), 4.3 per nm²", "Cu at the Σ13 (431)[-111] symmetric tilt boundary of Mo (bcc), 3.95 per nm²", "Cu at the Σ13 (510)[001] symmetric tilt boundary of Mo (bcc), 3.95 per nm²", "Cu at the Σ17 (530)[001] symmetric tilt boundary of Mo (bcc), 3.46 per nm²", "Cu at the Σ19 (116)[1-10] symmetric tilt boundary of Mo (bcc), 3.27 per nm²", "Cu at the Σ19 (331)[1-10] symmetric tilt boundary of Al (fcc), 2.88 per nm²", "Cu at the Σ3 (110) twist boundary of Mo (bcc), 2.37 per nm²", "Cu at the Σ3 (111)[1-10] symmetric tilt boundary of Al (fcc), 2.89 per nm²", "Cu at the Σ3 (111)[1-10] symmetric tilt boundary of Mo (bcc), 2.91 per nm²", "Cu at the Σ3 (111)[1-10] symmetric tilt boundary of Rh (fcc), 3.2 per nm²", "Cu at the Σ3 (112)[1-10] symmetric tilt boundary of Al (fcc), 2.56 per nm²", "Cu at the Σ3 (112)[1-10] symmetric tilt boundary of Mo (bcc), 2.74 per nm²", "Cu at the Σ3 (112)[1-10] symmetric tilt boundary of Rh (fcc), 2.83 per nm²", "Cu at the Σ5 (001) twist boundary of Al (fcc), 2.51 per nm²", "Cu at the Σ5 (001) twist boundary of Mo (bcc), 2.01 per nm²", "Cu at the Σ5 (001) twist boundary of Rh (fcc), 2.77 per nm²", "Cu at the Σ5 (210)[001] symmetric tilt boundary of Al (fcc), 2.8 per nm²", "Cu at the Σ5 (210)[001] symmetric tilt boundary of Mo (bcc), 1.13 per nm²", "Cu at the Σ5 (210)[001] symmetric tilt boundary of Rh (fcc), 3.1 per nm²", "Cu at the Σ5 (310)[001] symmetric tilt boundary of Al (fcc), 3.96 per nm²", "Cu at the Σ5 (310)[001] symmetric tilt boundary of Mo (bcc), 3.19 per nm²", "Cu at the Σ5 (310)[001] symmetric tilt boundary of Rh (fcc), 4.38 per nm²", "Cu at the Σ7 (0001) twist boundary of Ru (hcp), 2.26 per nm²", "Cu at the Σ7 (21-30)[0001] symmetric tilt boundary of Ru (hcp), 3.28 per nm²", "Cu at the Σ7 (321)[-111] symmetric tilt boundary of Al (fcc), 3.35 per nm²", "Cu at the Σ7 (321)[-111] symmetric tilt boundary of Mo (bcc), 2.69 per nm²", "Cu at the Σ7 (321)[-111] symmetric tilt boundary of Rh (fcc), 3.7 per nm²", "Cu at the Σ9 (114)[1-10] symmetric tilt boundary of Mo (bcc), 2.37 per nm²", "Cu at the Σ9 (114)[1-10] symmetric tilt boundary of Rh (fcc), 3.26 per nm²", "Cu at the Σ9 (221)[1-10] symmetric tilt boundary of Al (fcc), 4.18 per nm²", "Cu at the Σ9 (221)[1-10] symmetric tilt boundary of Mo (bcc), 3.36 per nm²", "Cu at the Σ9 (221)[1-10] symmetric tilt boundary of Rh (fcc), 2.31 per nm²", "Cu in place of Al at the (101)[010] symmetric tilt boundary of CuAl2 (θ phase), 4.34 per nm²", "Cu in place of Al at the (112)[1-10] symmetric tilt boundary of CuAl2 (θ phase), 1.21 per nm²", "Cu in place of Al at the (211) twin boundary of CuAl2 (θ phase), 2.71 per nm²", "Cu in place of Al at the Σ11 (113)[1-10] symmetric tilt boundary of Al3Sc (L12), 1.81 per nm²", "Cu in place of Al at the Σ3 (111)[1-10] symmetric tilt boundary of NiAl (CsCl type), 3.52 per nm²", "Cu in place of Al at the Σ3 (111)[1-10] symmetric tilt boundary of RuAl (CsCl type), 3.24 per nm²", "Cu in place of Al at the Σ3 (112)[1-10] symmetric tilt boundary of Al3Sc (L12), 1.22 per nm²", "Cu in place of Al at the Σ3 (112)[1-10] symmetric tilt boundary of NiAl (CsCl type), 2.49 per nm²", "Cu in place of Al at the Σ3 (112)[1-10] symmetric tilt boundary of RuAl (CsCl type), 2.29 per nm²", "Cu in place of Al at the Σ5 (210)[001] symmetric tilt boundary of Al3Sc (L12), 2.68 per nm²", "Cu in place of Al at the Σ5 (210)[001] symmetric tilt boundary of NiAl (CsCl type), 2.73 per nm²", "Cu in place of Al at the Σ5 (210)[001] symmetric tilt boundary of RuAl (CsCl type), 2.51 per nm²", "Cu in place of Al at the Σ5 (310)[001] symmetric tilt boundary of Al3Sc (L12), 1.89 per nm²", "Cu in place of Al at the Σ5 (310)[001] symmetric tilt boundary of CuAl2 (θ phase), 2.2 per nm²", "Cu in place of Al at the Σ5 (310)[001] symmetric tilt boundary of NiAl (CsCl type), 3.86 per nm²", "Cu in place of Al at the Σ5 (310)[001] symmetric tilt boundary of RuAl (CsCl type), 3.55 per nm²", "Cu in place of Al at the Σ7 (321)[-111] symmetric tilt boundary of NiAl (CsCl type), 3.26 per nm²", "Cu in place of Al at the Σ7 (321)[-111] symmetric tilt boundary of RuAl (CsCl type), 3.0 per nm²", "Cu in place of Al at the Σ9 (221)[1-10] symmetric tilt boundary of NiAl (CsCl type), 4.06 per nm²", "Cu in place of Al at the Σ9 (221)[1-10] symmetric tilt boundary of RuAl (CsCl type), 3.75 per nm²", "Cu in place of Co at the Σ11 (113)[1-10] symmetric tilt boundary of CoSi2 (fluorite), 2.13 per nm²", "Cu in place of Co at the Σ3 (112)[1-10] symmetric tilt boundary of CoSi2 (fluorite), 2.89 per nm²", "Cu in place of Co at the Σ5 (310)[001] symmetric tilt boundary of CoSi2 (fluorite), 1.12 per nm²", "Cu in place of Co at the Σ9 (221)[1-10] symmetric tilt boundary of CoSi2 (fluorite), 2.36 per nm²", "Cu in place of Mo at the (112)[1-10] symmetric tilt boundary of MoSi2 (C11b), 2.44 per nm²", "Cu in place of Ni at the (011) twin boundary of NiSi (MnP type), 3.01 per nm²", "Cu in place of Ni at the (101) twin boundary of NiSi (MnP type), 1.98 per nm²", "Cu in place of Ni at the (110) twin boundary of NiSi (MnP type), 2.94 per nm²", "Cu in place of Ni at the (111) twin boundary of NiSi (MnP type), 2.63 per nm²", "Cu in place of Ni at the Σ3 (111)[1-10] symmetric tilt boundary of NiAl (CsCl type), 3.52 per nm²", "Cu in place of Ni at the Σ3 (112)[1-10] symmetric tilt boundary of NiAl (CsCl type), 2.49 per nm²", "Cu in place of Ni at the Σ5 (210)[001] symmetric tilt boundary of NiAl (CsCl type), 2.73 per nm²", "Cu in place of Ni at the Σ5 (310)[001] symmetric tilt boundary of NiAl (CsCl type), 3.86 per nm²", "Cu in place of Ni at the Σ7 (321)[-111] symmetric tilt boundary of NiAl (CsCl type), 3.26 per nm²", "Cu in place of Ni at the Σ9 (221)[1-10] symmetric tilt boundary of NiAl (CsCl type), 4.06 per nm²", "Cu in place of Ru at the Σ3 (111)[1-10] symmetric tilt boundary of RuAl (CsCl type), 3.24 per nm²", "Cu in place of Ru at the Σ3 (112)[1-10] symmetric tilt boundary of RuAl (CsCl type), 2.29 per nm²", "Cu in place of Ru at the Σ5 (210)[001] symmetric tilt boundary of RuAl (CsCl type), 2.51 per nm²", "Cu in place of Ru at the Σ5 (310)[001] symmetric tilt boundary of RuAl (CsCl type), 3.55 per nm²", "Cu in place of Ru at the Σ7 (321)[-111] symmetric tilt boundary of RuAl (CsCl type), 3.0 per nm²", "Cu in place of Ru at the Σ9 (221)[1-10] symmetric tilt boundary of RuAl (CsCl type), 3.75 per nm²", "Cu in place of Sc at the Σ11 (113)[1-10] symmetric tilt boundary of Al3Sc (L12), 1.81 per nm²", "Cu in place of Sc at the Σ3 (112)[1-10] symmetric tilt boundary of Al3Sc (L12), 1.22 per nm²", "Cu in place of Sc at the Σ5 (210)[001] symmetric tilt boundary of Al3Sc (L12), 2.68 per nm²", "Cu in place of Sc at the Σ5 (310)[001] symmetric tilt boundary of Al3Sc (L12), 1.89 per nm²", "Cu in place of Si at the (011) twin boundary of NiSi (MnP type), 3.01 per nm²", "Cu in place of Si at the (101) twin boundary of NiSi (MnP type), 1.98 per nm²", "Cu in place of Si at the (110) twin boundary of NiSi (MnP type), 2.94 per nm²", "Cu in place of Si at the (111) twin boundary of NiSi (MnP type), 2.63 per nm²", "Cu in place of Si at the (112)[1-10] symmetric tilt boundary of MoSi2 (C11b), 2.44 per nm²", "Cu in place of Si at the Σ11 (113)[1-10] symmetric tilt boundary of CoSi2 (fluorite), 2.13 per nm²", "Cu in place of Si at the Σ3 (112)[1-10] symmetric tilt boundary of CoSi2 (fluorite), 2.89 per nm²", "Cu in place of Si at the Σ5 (310)[001] symmetric tilt boundary of CoSi2 (fluorite), 1.12 per nm²", "Cu in place of Si at the Σ9 (221)[1-10] symmetric tilt boundary of CoSi2 (fluorite), 2.36 per nm²"], "about": "Landauer transmission from plane-wave DFT, in r²SCAN, PBEsol and LAK (the meta-GGA of Lebeda, Aschebrock and Kümmel), across one flat, ordered boundary that r²SCAN relaxed from potentials' proposals. The resistance leaves out the perfect crystals' ballistic one. We found no usable measurement of what a known amount of an impurity adds to a boundary's resistance. On elemental metals' clean boundaries this method missed its lab check, as in earlier studies, since real polycrystals resisted up to several times as much. The guests are an ordered array, relaxed from the lowest site that a dilute search found."}, {"for": ["Cu at the Σ11 (113)[1-10] symmetric tilt boundary of Ir (fcc), 2.72 per nm²", "Cu at the Σ3 (111)[1-10] symmetric tilt boundary of Ir (fcc), 3.12 per nm²", "Cu at the Σ3 (111)[1-10] symmetric tilt boundary of W (bcc), 2.87 per nm²", "Cu at the Σ3 (112)[1-10] symmetric tilt boundary of Ir (fcc), 2.76 per nm²", "Cu at the Σ3 (112)[1-10] symmetric tilt boundary of W (bcc), 2.71 per nm²", "Cu at the Σ5 (001) twist boundary of Ir (fcc), 2.71 per nm²", "Cu at the Σ5 (210)[001] symmetric tilt boundary of Ir (fcc), 3.03 per nm²", "Cu at the Σ5 (210)[001] symmetric tilt boundary of W (bcc), 1.11 per nm²", "Cu at the Σ5 (310)[001] symmetric tilt boundary of Ir (fcc), 4.28 per nm²", "Cu at the Σ5 (310)[001] symmetric tilt boundary of W (bcc), 3.15 per nm²", "Cu at the Σ7 (321)[-111] symmetric tilt boundary of Ir (fcc), 3.62 per nm²", "Cu at the Σ9 (114)[1-10] symmetric tilt boundary of Ir (fcc), 3.19 per nm²", "Cu at the Σ9 (114)[1-10] symmetric tilt boundary of W (bcc), 2.35 per nm²", "Cu at the Σ9 (221)[1-10] symmetric tilt boundary of Ir (fcc), 2.25 per nm²"], "about": "Landauer transmission from plane-wave DFT, in r²SCAN, PBEsol, LAK (the meta-GGA of Lebeda, Aschebrock and Kümmel) and PBEsol+SOC (with spin–orbit coupling), across one flat, ordered boundary that r²SCAN relaxed from potentials' proposals. The resistance leaves out the perfect crystals' ballistic one. We found no usable measurement of what a known amount of an impurity adds to a boundary's resistance. On elemental metals' clean boundaries this method missed its lab check, as in earlier studies, since real polycrystals resisted up to several times as much. The guests are an ordered array, relaxed from the lowest site that a dilute search found."}], "members": [{"member": "Cu at the (10-11)[1-210] symmetric tilt boundary of Ru (hcp), 2.53 per nm²", "note": "The clean boundary has 0.284 fΩ m² in r²SCAN. In r²SCAN and PBEsol and LAK this cell or the clean one lacks the second, refined self-consistent run, so their difference is less sure.", "r²SCAN": 0.193, "PBEsol": 0.195, "LAK": 0.193}, {"member": "Cu at the (10-12)[1-210] symmetric tilt boundary of Ru (hcp), 2.92 per nm²", "note": "The clean boundary has 0.544 fΩ m² in r²SCAN. In r²SCAN and PBEsol and LAK this cell or the clean one lacks the second, refined self-consistent run, so their difference is less sure. In the transmission's longer slab r²SCAN leaves a force of 0.12 eV/Å on a relaxed atom.", "r²SCAN": -0.005, "PBEsol": -0.003, "LAK": -0.008}, {"member": "Cu at the (10-13)[1-210] symmetric tilt boundary of Ru (hcp), 2.25 per nm²", "note": "The clean boundary has 0.319 fΩ m² in r²SCAN. In r²SCAN and PBEsol and LAK this cell or the clean one lacks the second, refined self-consistent run, so their difference is less sure. In the transmission's longer slab r²SCAN leaves a force of 0.15 eV/Å on a relaxed atom.", "r²SCAN": 0.097, "PBEsol": 0.096, "LAK": 0.097}, {"member": "Cu at the (11-21)[1-100] symmetric tilt boundary of Ru (hcp), 2.39 per nm²", "note": "The clean boundary has 0.396 fΩ m² in r²SCAN. In r²SCAN and PBEsol and LAK this cell or the clean one lacks the second, refined self-consistent run, so their difference is less sure.", "r²SCAN": 0.089, "PBEsol": 0.089, "LAK": 0.088}, {"member": "Cu at the (11-22)[1-100] symmetric tilt boundary of Ru (hcp), 4.23 per nm²", "note": "The clean boundary has 0.392 fΩ m² in r²SCAN. In r²SCAN and PBEsol and LAK this cell or the clean one lacks the second, refined self-consistent run, so their difference is less sure.", "r²SCAN": 0.195, "PBEsol": 0.194, "LAK": 0.197}, {"member": "Cu at the (11-23)[1-100] symmetric tilt boundary of Ru (hcp), 3.63 per nm²", "note": "The clean boundary has 0.649 fΩ m² in r²SCAN. In r²SCAN and PBEsol and LAK this cell or the clean one lacks the second, refined self-consistent run, so their difference is less sure. In the transmission's longer slab r²SCAN leaves a force of 0.12 eV/Å on a relaxed atom.", "r²SCAN": -0.018, "PBEsol": -0.02, "LAK": -0.014}, {"member": "Cu at the (11-24)[1-100] symmetric tilt boundary of Ru (hcp), 3.1 per nm²", "note": "The clean boundary has 0.743 fΩ m² in r²SCAN. In r²SCAN and PBEsol and LAK this cell or the clean one lacks the second, refined self-consistent run, so their difference is less sure. In the transmission's longer slab r²SCAN leaves a force of 0.18 eV/Å on a relaxed atom.", "r²SCAN": -0.077, "PBEsol": -0.076, "LAK": -0.075}, {"member": "Cu at the (20-21)[1-210] symmetric tilt boundary of Ru (hcp), 4.18 per nm²", "note": "The clean boundary has 0.466 fΩ m² in r²SCAN. In r²SCAN and PBEsol and LAK this cell or the clean one lacks the second, refined self-consistent run, so their difference is less sure. In the transmission's longer slab r²SCAN leaves a force of 0.17 eV/Å on a relaxed atom.", "r²SCAN": 0.197, "PBEsol": 0.195, "LAK": 0.2}, {"member": "Cu at the (21-31) twin boundary of Ru (hcp), 3.21 per nm²", "note": "The clean boundary has 0.767 fΩ m² in r²SCAN. In r²SCAN and PBEsol and LAK this cell or the clean one lacks the second, refined self-consistent run, so their difference is less sure.", "r²SCAN": 0.067, "PBEsol": 0.064, "LAK": 0.069}, {"member": "Cu at the Σ11 (113)[1-10] symmetric tilt boundary of Al (fcc), 2.52 per nm²", "note": "The clean boundary has 0.347 fΩ m² in r²SCAN. In r²SCAN and PBEsol and LAK this cell or the clean one lacks the second, refined self-consistent run, so their difference is less sure.", "r²SCAN": 0.048, "PBEsol": 0.048, "LAK": 0.047}, {"member": "Cu at the Σ11 (113)[1-10] symmetric tilt boundary of Ir (fcc), 2.72 per nm²", "note": "The clean boundary has 0.284 fΩ m² in r²SCAN. In r²SCAN and PBEsol and LAK and PBEsol+SOC this cell or the clean one lacks the second, refined self-consistent run, so their difference is less sure.", "r²SCAN": 0.143, "PBEsol": 0.14, "LAK": 0.15, "PBEsol+SOC": 0.128}, {"member": "Cu at the Σ11 (113)[1-10] symmetric tilt boundary of Mo (bcc), 3.04 per nm²", "note": "The clean boundary has 0.858 fΩ m² in r²SCAN. In r²SCAN and PBEsol and LAK this cell or the clean one lacks the second, refined self-consistent run, so their difference is less sure. In the transmission's longer slab r²SCAN leaves a force of 0.16 eV/Å on a relaxed atom.", "r²SCAN": 0.253, "PBEsol": 0.225, "LAK": 0.29}, {"member": "Cu at the Σ11 (113)[1-10] symmetric tilt boundary of Rh (fcc), 2.78 per nm²", "note": "The clean boundary has 0.194 fΩ m² in r²SCAN. In r²SCAN and PBEsol and LAK this cell or the clean one lacks the second, refined self-consistent run, so their difference is less sure.", "r²SCAN": 0.088, "PBEsol": 0.089, "LAK": 0.085}, {"member": "Cu at the Σ11 (332)[1-10] symmetric tilt boundary of Mo (bcc), 4.3 per nm²", "note": "The clean boundary has 0.914 fΩ m² in r²SCAN. In r²SCAN and PBEsol and LAK this cell or the clean one lacks the second, refined self-consistent run, so their difference is less sure. In the transmission's longer slab r²SCAN leaves a force of 0.14 eV/Å on a relaxed atom.", "r²SCAN": -0.048, "PBEsol": -0.052, "LAK": -0.05}, {"member": "Cu at the Σ13 (431)[-111] symmetric tilt boundary of Mo (bcc), 3.95 per nm²", "note": "The clean boundary has 0.811 fΩ m² in r²SCAN. In r²SCAN and PBEsol and LAK this cell or the clean one lacks the second, refined self-consistent run, so their difference is less sure. In the transmission's longer slab r²SCAN leaves a force of 0.12 eV/Å on a relaxed atom.", "r²SCAN": 0.053, "PBEsol": 0.061, "LAK": 0.044}, {"member": "Cu at the Σ13 (510)[001] symmetric tilt boundary of Mo (bcc), 3.95 per nm²", "note": "The clean boundary has 0.588 fΩ m² in r²SCAN. In r²SCAN and PBEsol and LAK this cell or the clean one lacks the second, refined self-consistent run, so their difference is less sure.", "r²SCAN": 0.124, "PBEsol": 0.124, "LAK": 0.123}, {"member": "Cu at the Σ17 (530)[001] symmetric tilt boundary of Mo (bcc), 3.46 per nm²", "note": "The clean boundary has 0.861 fΩ m² in r²SCAN. In r²SCAN and PBEsol and LAK this cell or the clean one lacks the second, refined self-consistent run, so their difference is less sure.", "r²SCAN": -0.059, "PBEsol": -0.044, "LAK": -0.087}, {"member": "Cu at the Σ19 (116)[1-10] symmetric tilt boundary of Mo (bcc), 3.27 per nm²", "note": "The clean boundary has 0.851 fΩ m² in r²SCAN. In r²SCAN and PBEsol and LAK this cell or the clean one lacks the second, refined self-consistent run, so their difference is less sure.", "r²SCAN": -0.112, "PBEsol": -0.108, "LAK": -0.126}, {"member": "Cu at the Σ19 (331)[1-10] symmetric tilt boundary of Al (fcc), 2.88 per nm²", "note": "The clean boundary has 0.373 fΩ m² in r²SCAN. In r²SCAN and PBEsol and LAK this cell or the clean one lacks the second, refined self-consistent run, so their difference is less sure.", "r²SCAN": 0.056, "PBEsol": 0.053, "LAK": 0.057}, {"member": "Cu at the Σ3 (110) twist boundary of Mo (bcc), 2.37 per nm²", "note": "The clean boundary has 0.76 fΩ m² in r²SCAN. In r²SCAN and PBEsol and LAK this cell or the clean one lacks the second, refined self-consistent run, so their difference is less sure.", "r²SCAN": 0.119, "PBEsol": 0.107, "LAK": 0.127}, {"member": "Cu at the Σ3 (111)[1-10] symmetric tilt boundary of Al (fcc), 2.89 per nm²", "note": "The clean boundary has 0.136 fΩ m² in r²SCAN. In r²SCAN the guest hardly binds to this boundary, if at all, so it wouldn't gather there. Its site lies 0.0 Å from the plane. The methods differ by more than twofold on what the guest adds, so its size is unsettled. In r²SCAN and PBEsol and LAK this cell or the clean one lacks the second, refined self-consistent run, so their difference is less sure.", "r²SCAN": -0.008, "PBEsol": 0.002, "LAK": -0.008}, {"member": "Cu at the Σ3 (111)[1-10] symmetric tilt boundary of Ir (fcc), 3.12 per nm²", "note": "The clean boundary has 0.0979 fΩ m² in r²SCAN. In r²SCAN and PBEsol and LAK and PBEsol+SOC this cell or the clean one lacks the second, refined self-consistent run, so their difference is less sure.", "r²SCAN": 0.215, "PBEsol": 0.212, "LAK": 0.224, "PBEsol+SOC": 0.211}, {"member": "Cu at the Σ3 (111)[1-10] symmetric tilt boundary of Mo (bcc), 2.91 per nm²", "note": "The clean boundary has 0.787 fΩ m² in r²SCAN. In r²SCAN and PBEsol and LAK this cell or the clean one lacks the second, refined self-consistent run, so their difference is less sure.", "r²SCAN": 0.027, "PBEsol": 0.013, "LAK": 0.042}, {"member": "Cu at the Σ3 (111)[1-10] symmetric tilt boundary of Rh (fcc), 3.2 per nm²", "note": "The clean boundary has 0.0737 fΩ m² in r²SCAN. In r²SCAN and PBEsol and LAK this cell or the clean one lacks the second, refined self-consistent run, so their difference is less sure.", "r²SCAN": 0.136, "PBEsol": 0.136, "LAK": 0.136}, {"member": "Cu at the Σ3 (111)[1-10] symmetric tilt boundary of W (bcc), 2.87 per nm²", "note": "The clean boundary has 1.47 fΩ m² in r²SCAN. In r²SCAN and PBEsol and LAK and PBEsol+SOC this cell or the clean one lacks the second, refined self-consistent run, so their difference is less sure.", "r²SCAN": -0.28, "PBEsol": -0.3, "LAK": -0.29, "PBEsol+SOC": -0.25}, {"member": "Cu at the Σ3 (112)[1-10] symmetric tilt boundary of Al (fcc), 2.56 per nm²", "note": "The clean boundary has 0.339 fΩ m² in r²SCAN. From its start at the searched site the grains slid by 0.4 Å, and neighbours' distances changed by up to 1.3 Å. So the boundary has changed its form, and the added resistance includes that. In r²SCAN and PBEsol and LAK this cell or the clean one lacks the second, refined self-consistent run, so their difference is less sure.", "r²SCAN": 0.0, "PBEsol": 0.014, "LAK": -0.005}, {"member": "Cu at the Σ3 (112)[1-10] symmetric tilt boundary of Ir (fcc), 2.76 per nm²", "note": "The clean boundary has 0.575 fΩ m² in r²SCAN. In r²SCAN and PBEsol and LAK and PBEsol+SOC this cell or the clean one lacks the second, refined self-consistent run, so their difference is less sure.", "r²SCAN": 0.162, "PBEsol": 0.161, "LAK": 0.172, "PBEsol+SOC": 0.172}, {"member": "Cu at the Σ3 (112)[1-10] symmetric tilt boundary of Mo (bcc), 2.74 per nm²", "note": "The clean boundary has 0.66 fΩ m² in r²SCAN. In r²SCAN and PBEsol and LAK this cell or the clean one lacks the second, refined self-consistent run, so their difference is less sure. In the transmission's longer slab r²SCAN leaves a force of 0.12 eV/Å on a relaxed atom.", "r²SCAN": 0.131, "PBEsol": 0.121, "LAK": 0.144}, {"member": "Cu at the Σ3 (112)[1-10] symmetric tilt boundary of Rh (fcc), 2.83 per nm²", "note": "The clean boundary has 0.368 fΩ m² in r²SCAN. In r²SCAN and PBEsol and LAK this cell or the clean one lacks the second, refined self-consistent run, so their difference is less sure.", "r²SCAN": 0.078, "PBEsol": 0.072, "LAK": 0.081}, {"member": "Cu at the Σ3 (112)[1-10] symmetric tilt boundary of W (bcc), 2.71 per nm²", "note": "The clean boundary has 0.995 fΩ m² in r²SCAN. In r²SCAN and PBEsol and LAK and PBEsol+SOC this cell or the clean one lacks the second, refined self-consistent run, so their difference is less sure. In the transmission's longer slab r²SCAN leaves a force of 0.11 eV/Å on a relaxed atom.", "r²SCAN": 0.268, "PBEsol": 0.213, "LAK": 0.44, "PBEsol+SOC": 0.24}, {"member": "Cu at the Σ5 (001) twist boundary of Al (fcc), 2.51 per nm²", "note": "The clean boundary has 0.282 fΩ m² in r²SCAN. From its start at the searched site the grains slid by 0.7 Å, and neighbours' distances changed by up to 0.6 Å. So the boundary has changed its form, and the added resistance includes that. In r²SCAN and PBEsol and LAK this cell or the clean one lacks the second, refined self-consistent run, so their difference is less sure.", "r²SCAN": 0.0, "PBEsol": 0.009, "LAK": -0.002}, {"member": "Cu at the Σ5 (001) twist boundary of Ir (fcc), 2.71 per nm²", "note": "The clean boundary has 0.604 fΩ m² in r²SCAN. In r²SCAN and PBEsol and LAK and PBEsol+SOC this cell or the clean one lacks the second, refined self-consistent run, so their difference is less sure.", "r²SCAN": 0.139, "PBEsol": 0.128, "LAK": 0.155, "PBEsol+SOC": 0.122}, {"member": "Cu at the Σ5 (001) twist boundary of Mo (bcc), 2.01 per nm²", "note": "The clean boundary has 1.12 fΩ m² in r²SCAN. In r²SCAN and PBEsol and LAK this cell or the clean one lacks the second, refined self-consistent run, so their difference is less sure. In the transmission's longer slab r²SCAN leaves a force of 0.11 eV/Å on a relaxed atom.", "r²SCAN": -0.03, "PBEsol": -0.04, "LAK": -0.03}, {"member": "Cu at the Σ5 (001) twist boundary of Rh (fcc), 2.77 per nm²", "note": "The clean boundary has 0.398 fΩ m² in r²SCAN. In r²SCAN and PBEsol and LAK this cell or the clean one lacks the second, refined self-consistent run, so their difference is less sure.", "r²SCAN": 0.053, "PBEsol": 0.047, "LAK": 0.056}, {"member": "Cu at the Σ5 (210)[001] symmetric tilt boundary of Al (fcc), 2.8 per nm²", "note": "The clean boundary has 0.437 fΩ m² in r²SCAN. In r²SCAN and PBEsol and LAK this cell or the clean one lacks the second, refined self-consistent run, so their difference is less sure.", "r²SCAN": -0.024, "PBEsol": -0.014, "LAK": -0.025}, {"member": "Cu at the Σ5 (210)[001] symmetric tilt boundary of Ir (fcc), 3.03 per nm²", "note": "The clean boundary has 0.456 fΩ m² in r²SCAN. In r²SCAN and PBEsol and LAK and PBEsol+SOC this cell or the clean one lacks the second, refined self-consistent run, so their difference is less sure. In the transmission's longer slab r²SCAN leaves a force of 0.11 eV/Å on a relaxed atom.", "r²SCAN": 0.284, "PBEsol": 0.271, "LAK": 0.301, "PBEsol+SOC": 0.264}, {"member": "Cu at the Σ5 (210)[001] symmetric tilt boundary of Mo (bcc), 1.13 per nm²", "note": "The clean boundary has 0.946 fΩ m² in r²SCAN. In r²SCAN and PBEsol and LAK this cell or the clean one lacks the second, refined self-consistent run, so their difference is less sure.", "r²SCAN": -0.028, "PBEsol": -0.034, "LAK": -0.018}, {"member": "Cu at the Σ5 (210)[001] symmetric tilt boundary of Rh (fcc), 3.1 per nm²", "note": "The clean boundary has 0.309 fΩ m² in r²SCAN. In r²SCAN and PBEsol and LAK this cell or the clean one lacks the second, refined self-consistent run, so their difference is less sure. In the transmission's longer slab r²SCAN leaves a force of 0.12 eV/Å on a relaxed atom.", "r²SCAN": 0.132, "PBEsol": 0.132, "LAK": 0.124}, {"member": "Cu at the Σ5 (210)[001] symmetric tilt boundary of W (bcc), 1.11 per nm²", "note": "The clean boundary has 1.42 fΩ m² in r²SCAN. In r²SCAN and PBEsol and LAK and PBEsol+SOC this cell or the clean one lacks the second, refined self-consistent run, so their difference is less sure. In the transmission's longer slab r²SCAN leaves a force of 0.14 eV/Å on a relaxed atom.", "r²SCAN": 0.02, "PBEsol": 0.0, "LAK": 0.07, "PBEsol+SOC": -0.01}, {"member": "Cu at the Σ5 (310)[001] symmetric tilt boundary of Al (fcc), 3.96 per nm²", "note": "The clean boundary has 0.345 fΩ m² in r²SCAN. In r²SCAN and PBEsol and LAK this cell or the clean one lacks the second, refined self-consistent run, so their difference is less sure.", "r²SCAN": 0.086, "PBEsol": 0.083, "LAK": 0.086}, {"member": "Cu at the Σ5 (310)[001] symmetric tilt boundary of Ir (fcc), 4.28 per nm²", "note": "The clean boundary has 0.789 fΩ m² in r²SCAN. In r²SCAN and PBEsol and LAK and PBEsol+SOC this cell or the clean one lacks the second, refined self-consistent run, so their difference is less sure. In the transmission's longer slab r²SCAN leaves a force of 0.10 eV/Å on a relaxed atom.", "r²SCAN": -0.052, "PBEsol": -0.061, "LAK": -0.048, "PBEsol+SOC": -0.062}, {"member": "Cu at the Σ5 (310)[001] symmetric tilt boundary of Mo (bcc), 3.19 per nm²", "note": "The clean boundary has 0.668 fΩ m² in r²SCAN. From its start at the searched site the grains slid by 0.5 Å, and neighbours' distances changed by up to 0.3 Å. So the boundary has changed its form, and the added resistance includes that. In r²SCAN and PBEsol and LAK this cell or the clean one lacks the second, refined self-consistent run, so their difference is less sure.", "r²SCAN": 0.216, "PBEsol": 0.213, "LAK": 0.222}, {"member": "Cu at the Σ5 (310)[001] symmetric tilt boundary of Rh (fcc), 4.38 per nm²", "note": "The clean boundary has 0.525 fΩ m² in r²SCAN. In r²SCAN and PBEsol and LAK this cell or the clean one lacks the second, refined self-consistent run, so their difference is less sure. In the transmission's longer slab r²SCAN leaves a force of 0.12 eV/Å on a relaxed atom.", "r²SCAN": 0.066, "PBEsol": 0.055, "LAK": 0.074}, {"member": "Cu at the Σ5 (310)[001] symmetric tilt boundary of W (bcc), 3.15 per nm²", "note": "The clean boundary has 1.13 fΩ m² in r²SCAN. In r²SCAN and PBEsol and LAK and PBEsol+SOC this cell or the clean one lacks the second, refined self-consistent run, so their difference is less sure.", "r²SCAN": 0.31, "PBEsol": 0.3, "LAK": 0.39, "PBEsol+SOC": 0.33}, {"member": "Cu at the Σ7 (0001) twist boundary of Ru (hcp), 2.26 per nm²", "note": "The clean boundary has 0.627 fΩ m² in r²SCAN. From its start at the searched site the grains slid by 0.6 Å, and neighbours' distances changed by up to 0.6 Å. So the boundary has changed its form, and the added resistance includes that. In r²SCAN and PBEsol and LAK this cell or the clean one lacks the second, refined self-consistent run, so their difference is less sure.", "r²SCAN": 0.048, "PBEsol": 0.05, "LAK": 0.047}, {"member": "Cu at the Σ7 (21-30)[0001] symmetric tilt boundary of Ru (hcp), 3.28 per nm²", "note": "The clean boundary has 0.576 fΩ m² in r²SCAN. From its start at the searched site the grains slid by 0.4 Å, and neighbours' distances changed by up to 0.3 Å. So the boundary has changed its form, and the added resistance includes that. In r²SCAN and PBEsol and LAK this cell or the clean one lacks the second, refined self-consistent run, so their difference is less sure.", "r²SCAN": 0.02, "PBEsol": 0.013, "LAK": 0.029}, {"member": "Cu at the Σ7 (321)[-111] symmetric tilt boundary of Al (fcc), 3.35 per nm²", "note": "The clean boundary has 0.375 fΩ m² in r²SCAN. In r²SCAN and PBEsol and LAK this cell or the clean one lacks the second, refined self-consistent run, so their difference is less sure.", "r²SCAN": 0.051, "PBEsol": 0.054, "LAK": 0.049}, {"member": "Cu at the Σ7 (321)[-111] symmetric tilt boundary of Ir (fcc), 3.62 per nm²", "note": "The clean boundary has 0.755 fΩ m² in r²SCAN. In r²SCAN and PBEsol and LAK and PBEsol+SOC this cell or the clean one lacks the second, refined self-consistent run, so their difference is less sure.", "r²SCAN": 0.163, "PBEsol": 0.162, "LAK": 0.165, "PBEsol+SOC": 0.17}, {"member": "Cu at the Σ7 (321)[-111] symmetric tilt boundary of Mo (bcc), 2.69 per nm²", "note": "The clean boundary has 0.767 fΩ m² in r²SCAN. In r²SCAN and PBEsol and LAK this cell or the clean one lacks the second, refined self-consistent run, so their difference is less sure. In the transmission's longer slab r²SCAN leaves a force of 0.12 eV/Å on a relaxed atom.", "r²SCAN": 0.2, "PBEsol": 0.188, "LAK": 0.211}, {"member": "Cu at the Σ7 (321)[-111] symmetric tilt boundary of Rh (fcc), 3.7 per nm²", "note": "The clean boundary has 0.503 fΩ m² in r²SCAN. In r²SCAN and PBEsol and LAK this cell or the clean one lacks the second, refined self-consistent run, so their difference is less sure.", "r²SCAN": -0.054, "PBEsol": -0.05, "LAK": -0.053}, {"member": "Cu at the Σ9 (114)[1-10] symmetric tilt boundary of Ir (fcc), 3.19 per nm²", "note": "The clean boundary has 0.55 fΩ m² in r²SCAN. Few or none of the search's random starts led straight to this form, so a lower one may well exist. In r²SCAN and PBEsol and LAK and PBEsol+SOC this cell or the clean one lacks the second, refined self-consistent run, so their difference is less sure.", "r²SCAN": 0.049, "PBEsol": 0.045, "LAK": 0.055, "PBEsol+SOC": 0.043}, {"member": "Cu at the Σ9 (114)[1-10] symmetric tilt boundary of Mo (bcc), 2.37 per nm²", "note": "The clean boundary has 0.891 fΩ m² in r²SCAN. In r²SCAN and PBEsol and LAK this cell or the clean one lacks the second, refined self-consistent run, so their difference is less sure.", "r²SCAN": -0.067, "PBEsol": -0.042, "LAK": -0.091}, {"member": "Cu at the Σ9 (114)[1-10] symmetric tilt boundary of Rh (fcc), 3.26 per nm²", "note": "The clean boundary has 0.41 fΩ m² in r²SCAN. In r²SCAN and PBEsol and LAK this cell or the clean one lacks the second, refined self-consistent run, so their difference is less sure.", "r²SCAN": 0.047, "PBEsol": 0.047, "LAK": 0.048}, {"member": "Cu at the Σ9 (114)[1-10] symmetric tilt boundary of W (bcc), 2.35 per nm²", "note": "The clean boundary has 1.32 fΩ m² in r²SCAN. The methods differ by more than twofold on what the guest adds, so its size is unsettled. In r²SCAN and PBEsol and LAK and PBEsol+SOC this cell or the clean one lacks the second, refined self-consistent run, so their difference is less sure. In the transmission's longer slab r²SCAN leaves a force of 0.11 eV/Å on a relaxed atom.", "r²SCAN": 0.0, "PBEsol": 0.01, "LAK": -0.04, "PBEsol+SOC": -0.14}, {"member": "Cu at the Σ9 (221)[1-10] symmetric tilt boundary of Al (fcc), 4.18 per nm²", "note": "The clean boundary has 0.387 fΩ m² in r²SCAN. From its start at the searched site the grains slid by 0.4 Å, and neighbours' distances changed by up to 0.2 Å. So the boundary has changed its form, and the added resistance includes that. In r²SCAN and PBEsol and LAK this cell or the clean one lacks the second, refined self-consistent run, so their difference is less sure.", "r²SCAN": 0.027, "PBEsol": 0.029, "LAK": 0.03}, {"member": "Cu at the Σ9 (221)[1-10] symmetric tilt boundary of Ir (fcc), 2.25 per nm²", "note": "The clean boundary has 0.634 fΩ m² in r²SCAN. In r²SCAN and PBEsol and LAK and PBEsol+SOC this cell or the clean one lacks the second, refined self-consistent run, so their difference is less sure.", "r²SCAN": 0.033, "PBEsol": 0.038, "LAK": 0.034, "PBEsol+SOC": 0.034}, {"member": "Cu at the Σ9 (221)[1-10] symmetric tilt boundary of Mo (bcc), 3.36 per nm²", "note": "The clean boundary has 0.894 fΩ m² in r²SCAN. In r²SCAN and PBEsol and LAK this cell or the clean one lacks the second, refined self-consistent run, so their difference is less sure.", "r²SCAN": 0.103, "PBEsol": 0.093, "LAK": 0.129}, {"member": "Cu at the Σ9 (221)[1-10] symmetric tilt boundary of Rh (fcc), 2.31 per nm²", "note": "The clean boundary has 0.404 fΩ m² in r²SCAN. In r²SCAN and PBEsol and LAK this cell or the clean one lacks the second, refined self-consistent run, so their difference is less sure.", "r²SCAN": 0.087, "PBEsol": 0.083, "LAK": 0.088}, {"member": "Cu in place of Al at the (101)[010] symmetric tilt boundary of CuAl2 (θ phase), 4.34 per nm²", "note": "The clean boundary has 0.669 fΩ m² in r²SCAN. In r²SCAN and PBEsol and LAK this cell or the clean one lacks the second, refined self-consistent run, so their difference is less sure.", "r²SCAN": -0.066, "PBEsol": -0.092, "LAK": -0.05}, {"member": "Cu in place of Al at the (112)[1-10] symmetric tilt boundary of CuAl2 (θ phase), 1.21 per nm²", "note": "The clean boundary has 0.588 fΩ m² in r²SCAN. Its disturbed atoms lie in separate layers, or spread over more than 9 Å, so it may include a fault beside the named boundary, and its values are those of the whole. Few or none of the search's random starts led straight to this form, so a lower one may well exist. In r²SCAN and PBEsol and LAK this cell or the clean one lacks the second, refined self-consistent run, so their difference is less sure.", "r²SCAN": -0.018, "PBEsol": -0.02, "LAK": -0.018}, {"member": "Cu in place of Al at the (211) twin boundary of CuAl2 (θ phase), 2.71 per nm²", "note": "The clean boundary has 0.914 fΩ m² in r²SCAN. Its disturbed atoms lie in separate layers, or spread over more than 9 Å, so it may include a fault beside the named boundary, and its values are those of the whole. In r²SCAN and PBEsol and LAK this cell or the clean one lacks the second, refined self-consistent run, so their difference is less sure.", "r²SCAN": 0.178, "PBEsol": 0.181, "LAK": 0.179}, {"member": "Cu in place of Al at the Σ11 (113)[1-10] symmetric tilt boundary of Al3Sc (L12), 1.81 per nm²", "note": "The clean boundary has 1.74 fΩ m² in r²SCAN. In r²SCAN the guest hardly binds to this boundary, if at all, so it wouldn't gather there. Its site lies 1.4 Å from the plane. In r²SCAN and PBEsol and LAK this cell or the clean one lacks the second, refined self-consistent run, so their difference is less sure.", "r²SCAN": 0.15, "PBEsol": 0.14, "LAK": 0.14}, {"member": "Cu in place of Al at the Σ3 (111)[1-10] symmetric tilt boundary of NiAl (CsCl type), 3.52 per nm²", "note": "The clean boundary has 0.7 fΩ m² in r²SCAN. In r²SCAN the guest hardly binds to this boundary, if at all, so it wouldn't gather there. Its site lies 3.6 Å from the plane, inside a grain. In r²SCAN and PBEsol and LAK this cell or the clean one lacks the second, refined self-consistent run, so their difference is less sure.", "r²SCAN": 0.196, "PBEsol": 0.195, "LAK": 0.213}, {"member": "Cu in place of Al at the Σ3 (111)[1-10] symmetric tilt boundary of RuAl (CsCl type), 3.24 per nm²", "note": "The clean boundary has 1.5 fΩ m² in r²SCAN. In r²SCAN and PBEsol and LAK this cell or the clean one lacks the second, refined self-consistent run, so their difference is less sure.", "r²SCAN": -0.22, "PBEsol": -0.25, "LAK": -0.23}, {"member": "Cu in place of Al at the Σ3 (112)[1-10] symmetric tilt boundary of Al3Sc (L12), 1.22 per nm²", "note": "The clean boundary has 1.78 fΩ m² in r²SCAN. In r²SCAN the guest hardly binds to this boundary, if at all, so it wouldn't gather there. Its site lies 1.9 Å from the plane. In r²SCAN and PBEsol and LAK this cell or the clean one lacks the second, refined self-consistent run, so their difference is less sure. In the transmission's longer slab r²SCAN leaves a force of 0.10 eV/Å on a relaxed atom.", "r²SCAN": 0.2, "PBEsol": 0.2, "LAK": 0.21}, {"member": "Cu in place of Al at the Σ3 (112)[1-10] symmetric tilt boundary of NiAl (CsCl type), 2.49 per nm²", "note": "The clean boundary has 0.291 fΩ m² in r²SCAN. In r²SCAN and PBEsol and LAK this cell or the clean one lacks the second, refined self-consistent run, so their difference is less sure.", "r²SCAN": 0.045, "PBEsol": 0.045, "LAK": 0.046}, {"member": "Cu in place of Al at the Σ3 (112)[1-10] symmetric tilt boundary of RuAl (CsCl type), 2.29 per nm²", "note": "The clean boundary has 0.655 fΩ m² in r²SCAN. The dilute search set a lower form aside, since the host changed in it or the guest left. In r²SCAN and PBEsol and LAK this cell or the clean one lacks the second, refined self-consistent run, so their difference is less sure.", "r²SCAN": 0.151, "PBEsol": 0.141, "LAK": 0.169}, {"member": "Cu in place of Al at the Σ5 (210)[001] symmetric tilt boundary of Al3Sc (L12), 2.68 per nm²", "note": "The clean boundary has 1.54 fΩ m² in r²SCAN. In r²SCAN and PBEsol and LAK this cell or the clean one lacks the second, refined self-consistent run, so their difference is less sure.", "r²SCAN": 0.63, "PBEsol": 0.62, "LAK": 0.66}, {"member": "Cu in place of Al at the Σ5 (210)[001] symmetric tilt boundary of NiAl (CsCl type), 2.73 per nm²", "note": "The clean boundary has 0.817 fΩ m² in r²SCAN. In r²SCAN and PBEsol and LAK this cell or the clean one lacks the second, refined self-consistent run, so their difference is less sure.", "r²SCAN": 0.1, "PBEsol": 0.108, "LAK": 0.101}, {"member": "Cu in place of Al at the Σ5 (210)[001] symmetric tilt boundary of RuAl (CsCl type), 2.51 per nm²", "note": "The clean boundary has 1.81 fΩ m² in r²SCAN. In r²SCAN and PBEsol and LAK this cell or the clean one lacks the second, refined self-consistent run, so their difference is less sure. In the transmission's longer slab r²SCAN leaves a force of 0.16 eV/Å on a relaxed atom.", "r²SCAN": -0.09, "PBEsol": -0.1, "LAK": -0.07}, {"member": "Cu in place of Al at the Σ5 (310)[001] symmetric tilt boundary of Al3Sc (L12), 1.89 per nm²", "note": "The clean boundary has 1.79 fΩ m² in r²SCAN. In r²SCAN and PBEsol and LAK this cell or the clean one lacks the second, refined self-consistent run, so their difference is less sure.", "r²SCAN": 0.13, "PBEsol": 0.12, "LAK": 0.14}, {"member": "Cu in place of Al at the Σ5 (310)[001] symmetric tilt boundary of CuAl2 (θ phase), 2.2 per nm²", "note": "The clean boundary has 0.502 fΩ m² in r²SCAN. Its disturbed atoms lie in separate layers, or spread over more than 9 Å, so it may include a fault beside the named boundary, and its values are those of the whole. In r²SCAN and PBEsol and LAK this cell or the clean one lacks the second, refined self-consistent run, so their difference is less sure.", "r²SCAN": 0.062, "PBEsol": 0.065, "LAK": 0.061}, {"member": "Cu in place of Al at the Σ5 (310)[001] symmetric tilt boundary of NiAl (CsCl type), 3.86 per nm²", "note": "The clean boundary has 0.575 fΩ m² in r²SCAN. In r²SCAN and PBEsol and LAK this cell or the clean one lacks the second, refined self-consistent run, so their difference is less sure.", "r²SCAN": -0.021, "PBEsol": -0.007, "LAK": -0.037}, {"member": "Cu in place of Al at the Σ5 (310)[001] symmetric tilt boundary of RuAl (CsCl type), 3.55 per nm²", "note": "The clean boundary has 2.39 fΩ m² in r²SCAN. In r²SCAN and PBEsol and LAK this cell or the clean one lacks the second, refined self-consistent run, so their difference is less sure. In the transmission's longer slab r²SCAN leaves a force of 0.11 eV/Å on a relaxed atom.", "r²SCAN": 0.25, "PBEsol": 0.17, "LAK": 0.33}, {"member": "Cu in place of Al at the Σ7 (321)[-111] symmetric tilt boundary of NiAl (CsCl type), 3.26 per nm²", "note": "The clean boundary has 0.739 fΩ m² in r²SCAN. In r²SCAN and PBEsol and LAK this cell or the clean one lacks the second, refined self-consistent run, so their difference is less sure.", "r²SCAN": 0.082, "PBEsol": 0.074, "LAK": 0.095}, {"member": "Cu in place of Al at the Σ7 (321)[-111] symmetric tilt boundary of RuAl (CsCl type), 3.0 per nm²", "note": "The clean boundary has 1.12 fΩ m² in r²SCAN. In r²SCAN and PBEsol and LAK this cell or the clean one lacks the second, refined self-consistent run, so their difference is less sure.", "r²SCAN": -0.06, "PBEsol": -0.05, "LAK": -0.07}, {"member": "Cu in place of Al at the Σ9 (221)[1-10] symmetric tilt boundary of NiAl (CsCl type), 4.06 per nm²", "note": "The clean boundary has 1.11 fΩ m² in r²SCAN. Few or none of the search's random starts led straight to this form, so a lower one may well exist. In r²SCAN and PBEsol and LAK this cell or the clean one lacks the second, refined self-consistent run, so their difference is less sure.", "r²SCAN": 0.0, "PBEsol": 0.02, "LAK": -0.01}, {"member": "Cu in place of Al at the Σ9 (221)[1-10] symmetric tilt boundary of RuAl (CsCl type), 3.75 per nm²", "note": "The clean boundary has 0.85 fΩ m² in r²SCAN. In r²SCAN and PBEsol and LAK this cell or the clean one lacks the second, refined self-consistent run, so their difference is less sure.", "r²SCAN": 0.337, "PBEsol": 0.31, "LAK": 0.367}, {"member": "Cu in place of Co at the Σ11 (113)[1-10] symmetric tilt boundary of CoSi2 (fluorite), 2.13 per nm²", "note": "The clean boundary has 1.99 fΩ m² in r²SCAN. In r²SCAN the guest hardly binds to this boundary, if at all, so it wouldn't gather there. Its site lies 1.1 Å from the plane. In r²SCAN and PBEsol and LAK this cell or the clean one lacks the second, refined self-consistent run, so their difference is less sure.", "r²SCAN": -0.27, "PBEsol": -0.22, "LAK": -0.31}, {"member": "Cu in place of Co at the Σ3 (112)[1-10] symmetric tilt boundary of CoSi2 (fluorite), 2.89 per nm²", "note": "The clean boundary has 1.71 fΩ m² in r²SCAN. From its start at the searched site the grains slid by 0.4 Å, and neighbours' distances changed by up to 0.4 Å. So the boundary has changed its form, and the added resistance includes that. In r²SCAN and PBEsol and LAK this cell or the clean one lacks the second, refined self-consistent run, so their difference is less sure.", "r²SCAN": -0.41, "PBEsol": -0.37, "LAK": -0.46}, {"member": "Cu in place of Co at the Σ5 (310)[001] symmetric tilt boundary of CoSi2 (fluorite), 1.12 per nm²", "note": "The clean boundary has 2.35 fΩ m² in r²SCAN. Few or none of the search's random starts led straight to this form, so a lower one may well exist. In r²SCAN and PBEsol and LAK this cell or the clean one lacks the second, refined self-consistent run, so their difference is less sure.", "r²SCAN": 0.03, "PBEsol": 0.03, "LAK": 0.02}, {"member": "Cu in place of Co at the Σ9 (221)[1-10] symmetric tilt boundary of CoSi2 (fluorite), 2.36 per nm²", "note": "The clean boundary has 1.98 fΩ m² in r²SCAN. In r²SCAN and PBEsol and LAK this cell or the clean one lacks the second, refined self-consistent run, so their difference is less sure.", "r²SCAN": 0.07, "PBEsol": 0.06, "LAK": 0.06}, {"member": "Cu in place of Mo at the (112)[1-10] symmetric tilt boundary of MoSi2 (C11b), 2.44 per nm²", "note": "The clean boundary has 14.8 fΩ m² in r²SCAN. The methods differ by more than twofold on what the guest adds, so its size is unsettled. In r²SCAN and PBEsol and LAK this cell or the clean one lacks the second, refined self-consistent run, so their difference is less sure. That matters more in this crystal. In the transmission's longer slab r²SCAN leaves a force of 0.11 eV/Å on a relaxed atom. In r²SCAN, PBEsol and LAK: a crystal has few channels. ", "r²SCAN": 5.9, "PBEsol": 3.2, "LAK": 8.4}, {"member": "Cu in place of Ni at the (011) twin boundary of NiSi (MnP type), 3.01 per nm²", "note": "The clean boundary has 1.84 fΩ m² in r²SCAN. In r²SCAN and PBEsol and LAK this cell or the clean one lacks the second, refined self-consistent run, so their difference is less sure.", "r²SCAN": -0.1, "PBEsol": -0.08, "LAK": -0.12}, {"member": "Cu in place of Ni at the (101) twin boundary of NiSi (MnP type), 1.98 per nm²", "note": "The clean boundary has 1.67 fΩ m² in r²SCAN. Few or none of the search's random starts led straight to this form, so a lower one may well exist. In r²SCAN and PBEsol and LAK this cell or the clean one lacks the second, refined self-consistent run, so their difference is less sure.", "r²SCAN": -0.53, "PBEsol": -0.51, "LAK": -0.54}, {"member": "Cu in place of Ni at the (110) twin boundary of NiSi (MnP type), 2.94 per nm²", "note": "The clean boundary has 1.17 fΩ m² in r²SCAN. In r²SCAN and PBEsol and LAK this cell or the clean one lacks the second, refined self-consistent run, so their difference is less sure.", "r²SCAN": -0.12, "PBEsol": -0.12, "LAK": -0.11}, {"member": "Cu in place of Ni at the (111) twin boundary of NiSi (MnP type), 2.63 per nm²", "note": "The clean boundary has 1.55 fΩ m² in r²SCAN. In r²SCAN and PBEsol and LAK this cell or the clean one lacks the second, refined self-consistent run, so their difference is less sure.", "r²SCAN": -0.1, "PBEsol": -0.09, "LAK": -0.11}, {"member": "Cu in place of Ni at the Σ3 (111)[1-10] symmetric tilt boundary of NiAl (CsCl type), 3.52 per nm²", "note": "The clean boundary has 0.7 fΩ m² in r²SCAN. In r²SCAN and PBEsol and LAK this cell or the clean one lacks the second, refined self-consistent run, so their difference is less sure.", "r²SCAN": 0.037, "PBEsol": 0.036, "LAK": 0.035}, {"member": "Cu in place of Ni at the Σ3 (112)[1-10] symmetric tilt boundary of NiAl (CsCl type), 2.49 per nm²", "note": "The clean boundary has 0.291 fΩ m² in r²SCAN. In r²SCAN and PBEsol and LAK this cell or the clean one lacks the second, refined self-consistent run, so their difference is less sure.", "r²SCAN": 0.011, "PBEsol": 0.01, "LAK": 0.011}, {"member": "Cu in place of Ni at the Σ5 (210)[001] symmetric tilt boundary of NiAl (CsCl type), 2.73 per nm²", "note": "The clean boundary has 0.817 fΩ m² in r²SCAN. In r²SCAN and PBEsol and LAK this cell or the clean one lacks the second, refined self-consistent run, so their difference is less sure.", "r²SCAN": 0.047, "PBEsol": 0.042, "LAK": 0.052}, {"member": "Cu in place of Ni at the Σ5 (310)[001] symmetric tilt boundary of NiAl (CsCl type), 3.86 per nm²", "note": "The clean boundary has 0.575 fΩ m² in r²SCAN. In r²SCAN and PBEsol and LAK this cell or the clean one lacks the second, refined self-consistent run, so their difference is less sure.", "r²SCAN": 0.024, "PBEsol": 0.02, "LAK": 0.029}, {"member": "Cu in place of Ni at the Σ7 (321)[-111] symmetric tilt boundary of NiAl (CsCl type), 3.26 per nm²", "note": "The clean boundary has 0.739 fΩ m² in r²SCAN. In r²SCAN and PBEsol and LAK this cell or the clean one lacks the second, refined self-consistent run, so their difference is less sure.", "r²SCAN": 0.004, "PBEsol": 0.004, "LAK": -0.001}, {"member": "Cu in place of Ni at the Σ9 (221)[1-10] symmetric tilt boundary of NiAl (CsCl type), 4.06 per nm²", "note": "The clean boundary has 1.11 fΩ m² in r²SCAN. Few or none of the search's random starts led straight to this form, so a lower one may well exist. In r²SCAN and PBEsol and LAK this cell or the clean one lacks the second, refined self-consistent run, so their difference is less sure.", "r²SCAN": -0.12, "PBEsol": -0.11, "LAK": -0.14}, {"member": "Cu in place of Ru at the Σ3 (111)[1-10] symmetric tilt boundary of RuAl (CsCl type), 3.24 per nm²", "note": "The clean boundary has 1.5 fΩ m² in r²SCAN. In r²SCAN the guest hardly binds to this boundary, if at all, so it wouldn't gather there. Its site lies 1.3 Å from the plane. The methods differ by more than twofold on what the guest adds, so its size is unsettled. In r²SCAN and PBEsol and LAK this cell or the clean one lacks the second, refined self-consistent run, so their difference is less sure.", "r²SCAN": 0.16, "PBEsol": 0.08, "LAK": 0.25}, {"member": "Cu in place of Ru at the Σ3 (112)[1-10] symmetric tilt boundary of RuAl (CsCl type), 2.29 per nm²", "note": "The clean boundary has 0.655 fΩ m² in r²SCAN. In r²SCAN and PBEsol and LAK this cell or the clean one lacks the second, refined self-consistent run, so their difference is less sure.", "r²SCAN": 0.301, "PBEsol": 0.311, "LAK": 0.292}, {"member": "Cu in place of Ru at the Σ5 (210)[001] symmetric tilt boundary of RuAl (CsCl type), 2.51 per nm²", "note": "The clean boundary has 1.81 fΩ m² in r²SCAN. In r²SCAN the guest hardly binds to this boundary, if at all, so it wouldn't gather there. Its site lies 0.7 Å from the plane. In r²SCAN and PBEsol and LAK this cell or the clean one lacks the second, refined self-consistent run, so their difference is less sure. In the transmission's longer slab r²SCAN leaves a force of 0.16 eV/Å on a relaxed atom.", "r²SCAN": 0.06, "PBEsol": 0.07, "LAK": 0.08}, {"member": "Cu in place of Ru at the Σ5 (310)[001] symmetric tilt boundary of RuAl (CsCl type), 3.55 per nm²", "note": "The clean boundary has 2.39 fΩ m² in r²SCAN. In r²SCAN the guest hardly binds to this boundary, if at all, so it wouldn't gather there. Its site lies 0.3 Å from the plane. The methods disagree on whether this site attracts the guest. It was chosen in r²SCAN, and the other methods may bind the guest at another site. In r²SCAN and PBEsol and LAK this cell or the clean one lacks the second, refined self-consistent run, so their difference is less sure. In the transmission's longer slab r²SCAN leaves a force of 0.11 eV/Å on a relaxed atom.", "r²SCAN": -0.27, "PBEsol": -0.23, "LAK": -0.25}, {"member": "Cu in place of Ru at the Σ7 (321)[-111] symmetric tilt boundary of RuAl (CsCl type), 3.0 per nm²", "note": "The clean boundary has 1.12 fΩ m² in r²SCAN. In r²SCAN and PBEsol and LAK this cell or the clean one lacks the second, refined self-consistent run, so their difference is less sure.", "r²SCAN": -0.11, "PBEsol": -0.09, "LAK": -0.13}, {"member": "Cu in place of Ru at the Σ9 (221)[1-10] symmetric tilt boundary of RuAl (CsCl type), 3.75 per nm²", "note": "The clean boundary has 0.85 fΩ m² in r²SCAN. In r²SCAN and PBEsol and LAK this cell or the clean one lacks the second, refined self-consistent run, so their difference is less sure.", "r²SCAN": 0.56, "PBEsol": 0.552, "LAK": 0.567}, {"member": "Cu in place of Sc at the Σ11 (113)[1-10] symmetric tilt boundary of Al3Sc (L12), 1.81 per nm²", "note": "The clean boundary has 1.74 fΩ m² in r²SCAN. In r²SCAN and PBEsol and LAK this cell or the clean one lacks the second, refined self-consistent run, so their difference is less sure.", "r²SCAN": -0.2, "PBEsol": -0.16, "LAK": -0.24}, {"member": "Cu in place of Sc at the Σ3 (112)[1-10] symmetric tilt boundary of Al3Sc (L12), 1.22 per nm²", "note": "The clean boundary has 1.78 fΩ m² in r²SCAN. From its start at the searched site the grains slid by 0.4 Å, and neighbours' distances changed by up to 0.5 Å. So the boundary has changed its form, and the added resistance includes that. In r²SCAN and PBEsol and LAK this cell or the clean one lacks the second, refined self-consistent run, so their difference is less sure. In the transmission's longer slab r²SCAN leaves a force of 0.11 eV/Å on a relaxed atom.", "r²SCAN": -0.08, "PBEsol": -0.04, "LAK": -0.07}, {"member": "Cu in place of Sc at the Σ5 (210)[001] symmetric tilt boundary of Al3Sc (L12), 2.68 per nm²", "note": "The clean boundary has 1.54 fΩ m² in r²SCAN. In r²SCAN and PBEsol and LAK this cell or the clean one lacks the second, refined self-consistent run, so their difference is less sure.", "r²SCAN": 0.7, "PBEsol": 0.74, "LAK": 0.69}, {"member": "Cu in place of Sc at the Σ5 (310)[001] symmetric tilt boundary of Al3Sc (L12), 1.89 per nm²", "note": "The clean boundary has 1.79 fΩ m² in r²SCAN. In r²SCAN and PBEsol and LAK this cell or the clean one lacks the second, refined self-consistent run, so their difference is less sure.", "r²SCAN": 0.7, "PBEsol": 0.68, "LAK": 0.7}, {"member": "Cu in place of Si at the (011) twin boundary of NiSi (MnP type), 3.01 per nm²", "note": "The clean boundary has 1.84 fΩ m² in r²SCAN. In r²SCAN the guest hardly binds to this boundary, if at all, so it wouldn't gather there. Its site lies 1.9 Å from the plane. In r²SCAN and PBEsol and LAK this cell or the clean one lacks the second, refined self-consistent run, so their difference is less sure.", "r²SCAN": 0.58, "PBEsol": 0.54, "LAK": 0.62}, {"member": "Cu in place of Si at the (101) twin boundary of NiSi (MnP type), 1.98 per nm²", "note": "The clean boundary has 1.67 fΩ m² in r²SCAN. Few or none of the search's random starts led straight to this form, so a lower one may well exist. In r²SCAN and PBEsol and LAK this cell or the clean one lacks the second, refined self-consistent run, so their difference is less sure.", "r²SCAN": 0.73, "PBEsol": 0.68, "LAK": 0.81}, {"member": "Cu in place of Si at the (110) twin boundary of NiSi (MnP type), 2.94 per nm²", "note": "The clean boundary has 1.17 fΩ m² in r²SCAN. In r²SCAN and PBEsol and LAK this cell or the clean one lacks the second, refined self-consistent run, so their difference is less sure.", "r²SCAN": 0.36, "PBEsol": 0.32, "LAK": 0.4}, {"member": "Cu in place of Si at the (111) twin boundary of NiSi (MnP type), 2.63 per nm²", "note": "The clean boundary has 1.55 fΩ m² in r²SCAN. In r²SCAN the guest hardly binds to this boundary, if at all, so it wouldn't gather there. Its site lies 1.1 Å from the plane. In r²SCAN and PBEsol and LAK this cell or the clean one lacks the second, refined self-consistent run, so their difference is less sure.", "r²SCAN": 0.1, "PBEsol": 0.13, "LAK": 0.07}, {"member": "Cu in place of Si at the (112)[1-10] symmetric tilt boundary of MoSi2 (C11b), 2.44 per nm²", "note": "The clean boundary has 14.8 fΩ m² in r²SCAN. In r²SCAN and PBEsol and LAK this cell or the clean one lacks the second, refined self-consistent run, so their difference is less sure. That matters more in this crystal. In the transmission's longer slab r²SCAN leaves a force of 0.11 eV/Å on a relaxed atom. In r²SCAN, PBEsol and LAK: a crystal has few channels. ", "r²SCAN": 9.9, "PBEsol": 9.1, "LAK": 11.4}, {"member": "Cu in place of Si at the Σ11 (113)[1-10] symmetric tilt boundary of CoSi2 (fluorite), 2.13 per nm²", "note": "The clean boundary has 1.99 fΩ m² in r²SCAN. In r²SCAN and PBEsol and LAK this cell or the clean one lacks the second, refined self-consistent run, so their difference is less sure.", "r²SCAN": -0.34, "PBEsol": -0.28, "LAK": -0.4}, {"member": "Cu in place of Si at the Σ3 (112)[1-10] symmetric tilt boundary of CoSi2 (fluorite), 2.89 per nm²", "note": "The clean boundary has 1.71 fΩ m² in r²SCAN. In r²SCAN and PBEsol and LAK this cell or the clean one lacks the second, refined self-consistent run, so their difference is less sure.", "r²SCAN": -0.01, "PBEsol": 0.02, "LAK": 0.0}, {"member": "Cu in place of Si at the Σ5 (310)[001] symmetric tilt boundary of CoSi2 (fluorite), 1.12 per nm²", "note": "The clean boundary has 2.35 fΩ m² in r²SCAN. Few or none of the search's random starts led straight to this form, so a lower one may well exist. In r²SCAN and PBEsol and LAK this cell or the clean one lacks the second, refined self-consistent run, so their difference is less sure.", "r²SCAN": 0.06, "PBEsol": 0.08, "LAK": 0.03}, {"member": "Cu in place of Si at the Σ9 (221)[1-10] symmetric tilt boundary of CoSi2 (fluorite), 2.36 per nm²", "note": "The clean boundary has 1.98 fΩ m² in r²SCAN. In r²SCAN and PBEsol and LAK this cell or the clean one lacks the second, refined self-consistent run, so their difference is less sure.", "r²SCAN": -0.24, "PBEsol": -0.21, "LAK": -0.27}], "agreement": {"margin": 0.004, "all methods": {"on_each_member's_sign": {"agree": 103, "disagree": 5, "too_close_to_tell": 4}, "on_each_pair's_order": {"agree": 5810, "disagree": 227, "too_close_to_tell": 179}}, "PBEsol against r²SCAN": {"on_each_member's_sign": {"agree": 103, "disagree": 1, "too_close_to_tell": 8}, "on_each_pair's_order": {"agree": 5948, "disagree": 86, "too_close_to_tell": 182}, "mean_difference": -0.032, "mean_absolute_difference_as_percent_of_the_mean_size": 15.6, "mean_absolute_difference_in_changes_between_members_as_percent_of_their_mean_size": 17.2}, "LAK against r²SCAN": {"on_each_member's_sign": {"agree": 106, "disagree": 0, "too_close_to_tell": 6}, "on_each_pair's_order": {"agree": 5951, "disagree": 98, "too_close_to_tell": 167}, "mean_difference": 0.0403, "mean_absolute_difference_as_percent_of_the_mean_size": 18.0, "mean_absolute_difference_in_changes_between_members_as_percent_of_their_mean_size": 19.8}, "PBEsol+SOC against r²SCAN": {"on_each_member's_sign": {"agree": 12, "disagree": 1, "too_close_to_tell": 1}, "on_each_pair's_order": {"agree": 88, "disagree": 1, "too_close_to_tell": 2}, "mean_difference": -0.0144, "mean_absolute_difference_as_percent_of_the_mean_size": 16.0, "mean_absolute_difference_in_changes_between_members_as_percent_of_their_mean_size": 21.2}}}, {"quantity": "the added resistance, in % of the clean boundary's", "methods_and_checks": [{"for": ["Cu at the (10-11)[1-210] symmetric tilt boundary of Ru (hcp), 2.53 per nm²", "Cu at the (10-12)[1-210] symmetric tilt boundary of Ru (hcp), 2.92 per nm²", "Cu at the (10-13)[1-210] symmetric tilt boundary of Ru (hcp), 2.25 per nm²", "Cu at the (11-21)[1-100] symmetric tilt boundary of Ru (hcp), 2.39 per nm²", "Cu at the (11-22)[1-100] symmetric tilt boundary of Ru (hcp), 4.23 per nm²", "Cu at the (11-23)[1-100] symmetric tilt boundary of Ru (hcp), 3.63 per nm²", "Cu at the (11-24)[1-100] symmetric tilt boundary of Ru (hcp), 3.1 per nm²", "Cu at the (20-21)[1-210] symmetric tilt boundary of Ru (hcp), 4.18 per nm²", "Cu at the (21-31) twin boundary of Ru (hcp), 3.21 per nm²", "Cu at the Σ11 (113)[1-10] symmetric tilt boundary of Al (fcc), 2.52 per nm²", "Cu at the Σ11 (113)[1-10] symmetric tilt boundary of Mo (bcc), 3.04 per nm²", "Cu at the Σ11 (113)[1-10] symmetric tilt boundary of Rh (fcc), 2.78 per nm²", "Cu at the Σ11 (332)[1-10] symmetric tilt boundary of Mo (bcc), 4.3 per nm²", "Cu at the Σ13 (431)[-111] symmetric tilt boundary of Mo (bcc), 3.95 per nm²", "Cu at the Σ13 (510)[001] symmetric tilt boundary of Mo (bcc), 3.95 per nm²", "Cu at the Σ17 (530)[001] symmetric tilt boundary of Mo (bcc), 3.46 per nm²", "Cu at the Σ19 (116)[1-10] symmetric tilt boundary of Mo (bcc), 3.27 per nm²", "Cu at the Σ19 (331)[1-10] symmetric tilt boundary of Al (fcc), 2.88 per nm²", "Cu at the Σ3 (110) twist boundary of Mo (bcc), 2.37 per nm²", "Cu at the Σ3 (111)[1-10] symmetric tilt boundary of Al (fcc), 2.89 per nm²", "Cu at the Σ3 (111)[1-10] symmetric tilt boundary of Mo (bcc), 2.91 per nm²", "Cu at the Σ3 (111)[1-10] symmetric tilt boundary of Rh (fcc), 3.2 per nm²", "Cu at the Σ3 (112)[1-10] symmetric tilt boundary of Al (fcc), 2.56 per nm²", "Cu at the Σ3 (112)[1-10] symmetric tilt boundary of Mo (bcc), 2.74 per nm²", "Cu at the Σ3 (112)[1-10] symmetric tilt boundary of Rh (fcc), 2.83 per nm²", "Cu at the Σ5 (001) twist boundary of Al (fcc), 2.51 per nm²", "Cu at the Σ5 (001) twist boundary of Mo (bcc), 2.01 per nm²", "Cu at the Σ5 (001) twist boundary of Rh (fcc), 2.77 per nm²", "Cu at the Σ5 (210)[001] symmetric tilt boundary of Al (fcc), 2.8 per nm²", "Cu at the Σ5 (210)[001] symmetric tilt boundary of Mo (bcc), 1.13 per nm²", "Cu at the Σ5 (210)[001] symmetric tilt boundary of Rh (fcc), 3.1 per nm²", "Cu at the Σ5 (310)[001] symmetric tilt boundary of Al (fcc), 3.96 per nm²", "Cu at the Σ5 (310)[001] symmetric tilt boundary of Mo (bcc), 3.19 per nm²", "Cu at the Σ5 (310)[001] symmetric tilt boundary of Rh (fcc), 4.38 per nm²", "Cu at the Σ7 (0001) twist boundary of Ru (hcp), 2.26 per nm²", "Cu at the Σ7 (21-30)[0001] symmetric tilt boundary of Ru (hcp), 3.28 per nm²", "Cu at the Σ7 (321)[-111] symmetric tilt boundary of Al (fcc), 3.35 per nm²", "Cu at the Σ7 (321)[-111] symmetric tilt boundary of Mo (bcc), 2.69 per nm²", "Cu at the Σ7 (321)[-111] symmetric tilt boundary of Rh (fcc), 3.7 per nm²", "Cu at the Σ9 (114)[1-10] symmetric tilt boundary of Mo (bcc), 2.37 per nm²", "Cu at the Σ9 (114)[1-10] symmetric tilt boundary of Rh (fcc), 3.26 per nm²", "Cu at the Σ9 (221)[1-10] symmetric tilt boundary of Al (fcc), 4.18 per nm²", "Cu at the Σ9 (221)[1-10] symmetric tilt boundary of Mo (bcc), 3.36 per nm²", "Cu at the Σ9 (221)[1-10] symmetric tilt boundary of Rh (fcc), 2.31 per nm²", "Cu in place of Al at the (101)[010] symmetric tilt boundary of CuAl2 (θ phase), 4.34 per nm²", "Cu in place of Al at the (112)[1-10] symmetric tilt boundary of CuAl2 (θ phase), 1.21 per nm²", "Cu in place of Al at the (211) twin boundary of CuAl2 (θ phase), 2.71 per nm²", "Cu in place of Al at the Σ11 (113)[1-10] symmetric tilt boundary of Al3Sc (L12), 1.81 per nm²", "Cu in place of Al at the Σ3 (111)[1-10] symmetric tilt boundary of NiAl (CsCl type), 3.52 per nm²", "Cu in place of Al at the Σ3 (111)[1-10] symmetric tilt boundary of RuAl (CsCl type), 3.24 per nm²", "Cu in place of Al at the Σ3 (112)[1-10] symmetric tilt boundary of Al3Sc (L12), 1.22 per nm²", "Cu in place of Al at the Σ3 (112)[1-10] symmetric tilt boundary of NiAl (CsCl type), 2.49 per nm²", "Cu in place of Al at the Σ3 (112)[1-10] symmetric tilt boundary of RuAl (CsCl type), 2.29 per nm²", "Cu in place of Al at the Σ5 (210)[001] symmetric tilt boundary of Al3Sc (L12), 2.68 per nm²", "Cu in place of Al at the Σ5 (210)[001] symmetric tilt boundary of NiAl (CsCl type), 2.73 per nm²", "Cu in place of Al at the Σ5 (210)[001] symmetric tilt boundary of RuAl (CsCl type), 2.51 per nm²", "Cu in place of Al at the Σ5 (310)[001] symmetric tilt boundary of Al3Sc (L12), 1.89 per nm²", "Cu in place of Al at the Σ5 (310)[001] symmetric tilt boundary of CuAl2 (θ phase), 2.2 per nm²", "Cu in place of Al at the Σ5 (310)[001] symmetric tilt boundary of NiAl (CsCl type), 3.86 per nm²", "Cu in place of Al at the Σ5 (310)[001] symmetric tilt boundary of RuAl (CsCl type), 3.55 per nm²", "Cu in place of Al at the Σ7 (321)[-111] symmetric tilt boundary of NiAl (CsCl type), 3.26 per nm²", "Cu in place of Al at the Σ7 (321)[-111] symmetric tilt boundary of RuAl (CsCl type), 3.0 per nm²", "Cu in place of Al at the Σ9 (221)[1-10] symmetric tilt boundary of NiAl (CsCl type), 4.06 per nm²", "Cu in place of Al at the Σ9 (221)[1-10] symmetric tilt boundary of RuAl (CsCl type), 3.75 per nm²", "Cu in place of Co at the Σ11 (113)[1-10] symmetric tilt boundary of CoSi2 (fluorite), 2.13 per nm²", "Cu in place of Co at the Σ3 (112)[1-10] symmetric tilt boundary of CoSi2 (fluorite), 2.89 per nm²", "Cu in place of Co at the Σ5 (310)[001] symmetric tilt boundary of CoSi2 (fluorite), 1.12 per nm²", "Cu in place of Co at the Σ9 (221)[1-10] symmetric tilt boundary of CoSi2 (fluorite), 2.36 per nm²", "Cu in place of Mo at the (112)[1-10] symmetric tilt boundary of MoSi2 (C11b), 2.44 per nm²", "Cu in place of Ni at the (011) twin boundary of NiSi (MnP type), 3.01 per nm²", "Cu in place of Ni at the (101) twin boundary of NiSi (MnP type), 1.98 per nm²", "Cu in place of Ni at the (110) twin boundary of NiSi (MnP type), 2.94 per nm²", "Cu in place of Ni at the (111) twin boundary of NiSi (MnP type), 2.63 per nm²", "Cu in place of Ni at the Σ3 (111)[1-10] symmetric tilt boundary of NiAl (CsCl type), 3.52 per nm²", "Cu in place of Ni at the Σ3 (112)[1-10] symmetric tilt boundary of NiAl (CsCl type), 2.49 per nm²", "Cu in place of Ni at the Σ5 (210)[001] symmetric tilt boundary of NiAl (CsCl type), 2.73 per nm²", "Cu in place of Ni at the Σ5 (310)[001] symmetric tilt boundary of NiAl (CsCl type), 3.86 per nm²", "Cu in place of Ni at the Σ7 (321)[-111] symmetric tilt boundary of NiAl (CsCl type), 3.26 per nm²", "Cu in place of Ni at the Σ9 (221)[1-10] symmetric tilt boundary of NiAl (CsCl type), 4.06 per nm²", "Cu in place of Ru at the Σ3 (111)[1-10] symmetric tilt boundary of RuAl (CsCl type), 3.24 per nm²", "Cu in place of Ru at the Σ3 (112)[1-10] symmetric tilt boundary of RuAl (CsCl type), 2.29 per nm²", "Cu in place of Ru at the Σ5 (210)[001] symmetric tilt boundary of RuAl (CsCl type), 2.51 per nm²", "Cu in place of Ru at the Σ5 (310)[001] symmetric tilt boundary of RuAl (CsCl type), 3.55 per nm²", "Cu in place of Ru at the Σ7 (321)[-111] symmetric tilt boundary of RuAl (CsCl type), 3.0 per nm²", "Cu in place of Ru at the Σ9 (221)[1-10] symmetric tilt boundary of RuAl (CsCl type), 3.75 per nm²", "Cu in place of Sc at the Σ11 (113)[1-10] symmetric tilt boundary of Al3Sc (L12), 1.81 per nm²", "Cu in place of Sc at the Σ3 (112)[1-10] symmetric tilt boundary of Al3Sc (L12), 1.22 per nm²", "Cu in place of Sc at the Σ5 (210)[001] symmetric tilt boundary of Al3Sc (L12), 2.68 per nm²", "Cu in place of Sc at the Σ5 (310)[001] symmetric tilt boundary of Al3Sc (L12), 1.89 per nm²", "Cu in place of Si at the (011) twin boundary of NiSi (MnP type), 3.01 per nm²", "Cu in place of Si at the (101) twin boundary of NiSi (MnP type), 1.98 per nm²", "Cu in place of Si at the (110) twin boundary of NiSi (MnP type), 2.94 per nm²", "Cu in place of Si at the (111) twin boundary of NiSi (MnP type), 2.63 per nm²", "Cu in place of Si at the (112)[1-10] symmetric tilt boundary of MoSi2 (C11b), 2.44 per nm²", "Cu in place of Si at the Σ11 (113)[1-10] symmetric tilt boundary of CoSi2 (fluorite), 2.13 per nm²", "Cu in place of Si at the Σ3 (112)[1-10] symmetric tilt boundary of CoSi2 (fluorite), 2.89 per nm²", "Cu in place of Si at the Σ5 (310)[001] symmetric tilt boundary of CoSi2 (fluorite), 1.12 per nm²", "Cu in place of Si at the Σ9 (221)[1-10] symmetric tilt boundary of CoSi2 (fluorite), 2.36 per nm²"], "about": "Landauer transmission from plane-wave DFT, in r²SCAN, PBEsol and LAK (the meta-GGA of Lebeda, Aschebrock and Kümmel), across one flat, ordered boundary that r²SCAN relaxed from potentials' proposals. The resistance leaves out the perfect crystals' ballistic one. We found no usable measurement of what a known amount of an impurity adds to a boundary's resistance. On elemental metals' clean boundaries this method missed its lab check, as in earlier studies, since real polycrystals resisted up to several times as much. The guests are an ordered array, relaxed from the lowest site that a dilute search found."}, {"for": ["Cu at the Σ11 (113)[1-10] symmetric tilt boundary of Ir (fcc), 2.72 per nm²", "Cu at the Σ3 (111)[1-10] symmetric tilt boundary of Ir (fcc), 3.12 per nm²", "Cu at the Σ3 (111)[1-10] symmetric tilt boundary of W (bcc), 2.87 per nm²", "Cu at the Σ3 (112)[1-10] symmetric tilt boundary of Ir (fcc), 2.76 per nm²", "Cu at the Σ3 (112)[1-10] symmetric tilt boundary of W (bcc), 2.71 per nm²", "Cu at the Σ5 (001) twist boundary of Ir (fcc), 2.71 per nm²", "Cu at the Σ5 (210)[001] symmetric tilt boundary of Ir (fcc), 3.03 per nm²", "Cu at the Σ5 (210)[001] symmetric tilt boundary of W (bcc), 1.11 per nm²", "Cu at the Σ5 (310)[001] symmetric tilt boundary of Ir (fcc), 4.28 per nm²", "Cu at the Σ5 (310)[001] symmetric tilt boundary of W (bcc), 3.15 per nm²", "Cu at the Σ7 (321)[-111] symmetric tilt boundary of Ir (fcc), 3.62 per nm²", "Cu at the Σ9 (114)[1-10] symmetric tilt boundary of Ir (fcc), 3.19 per nm²", "Cu at the Σ9 (114)[1-10] symmetric tilt boundary of W (bcc), 2.35 per nm²", "Cu at the Σ9 (221)[1-10] symmetric tilt boundary of Ir (fcc), 2.25 per nm²"], "about": "Landauer transmission from plane-wave DFT, in r²SCAN, PBEsol, LAK (the meta-GGA of Lebeda, Aschebrock and Kümmel) and PBEsol+SOC (with spin–orbit coupling), across one flat, ordered boundary that r²SCAN relaxed from potentials' proposals. The resistance leaves out the perfect crystals' ballistic one. We found no usable measurement of what a known amount of an impurity adds to a boundary's resistance. On elemental metals' clean boundaries this method missed its lab check, as in earlier studies, since real polycrystals resisted up to several times as much. The guests are an ordered array, relaxed from the lowest site that a dilute search found."}], "members": [{"member": "Cu at the (10-11)[1-210] symmetric tilt boundary of Ru (hcp), 2.53 per nm²", "note": "The clean boundary has 0.284 fΩ m² in r²SCAN. In r²SCAN and PBEsol and LAK this cell or the clean one lacks the second, refined self-consistent run, so their difference is less sure.", "r²SCAN": 68.0, "PBEsol": 69.0, "LAK": 67.0}, {"member": "Cu at the (10-12)[1-210] symmetric tilt boundary of Ru (hcp), 2.92 per nm²", "note": "The clean boundary has 0.544 fΩ m² in r²SCAN. In r²SCAN and PBEsol and LAK this cell or the clean one lacks the second, refined self-consistent run, so their difference is less sure. In the transmission's longer slab r²SCAN leaves a force of 0.12 eV/Å on a relaxed atom.", "r²SCAN": -1.0, "PBEsol": -1.0, "LAK": -1.0}, {"member": "Cu at the (10-13)[1-210] symmetric tilt boundary of Ru (hcp), 2.25 per nm²", "note": "The clean boundary has 0.319 fΩ m² in r²SCAN. In r²SCAN and PBEsol and LAK this cell or the clean one lacks the second, refined self-consistent run, so their difference is less sure. In the transmission's longer slab r²SCAN leaves a force of 0.15 eV/Å on a relaxed atom.", "r²SCAN": 30.0, "PBEsol": 30.0, "LAK": 31.0}, {"member": "Cu at the (11-21)[1-100] symmetric tilt boundary of Ru (hcp), 2.39 per nm²", "note": "The clean boundary has 0.396 fΩ m² in r²SCAN. In r²SCAN and PBEsol and LAK this cell or the clean one lacks the second, refined self-consistent run, so their difference is less sure.", "r²SCAN": 22.0, "PBEsol": 22.0, "LAK": 22.0}, {"member": "Cu at the (11-22)[1-100] symmetric tilt boundary of Ru (hcp), 4.23 per nm²", "note": "The clean boundary has 0.392 fΩ m² in r²SCAN. In r²SCAN and PBEsol and LAK this cell or the clean one lacks the second, refined self-consistent run, so their difference is less sure.", "r²SCAN": 50.0, "PBEsol": 49.0, "LAK": 50.0}, {"member": "Cu at the (11-23)[1-100] symmetric tilt boundary of Ru (hcp), 3.63 per nm²", "note": "The clean boundary has 0.649 fΩ m² in r²SCAN. In r²SCAN and PBEsol and LAK this cell or the clean one lacks the second, refined self-consistent run, so their difference is less sure. In the transmission's longer slab r²SCAN leaves a force of 0.12 eV/Å on a relaxed atom.", "r²SCAN": -3.0, "PBEsol": -3.0, "LAK": -2.0}, {"member": "Cu at the (11-24)[1-100] symmetric tilt boundary of Ru (hcp), 3.1 per nm²", "note": "The clean boundary has 0.743 fΩ m² in r²SCAN. In r²SCAN and PBEsol and LAK this cell or the clean one lacks the second, refined self-consistent run, so their difference is less sure. In the transmission's longer slab r²SCAN leaves a force of 0.18 eV/Å on a relaxed atom.", "r²SCAN": -10.0, "PBEsol": -10.0, "LAK": -10.0}, {"member": "Cu at the (20-21)[1-210] symmetric tilt boundary of Ru (hcp), 4.18 per nm²", "note": "The clean boundary has 0.466 fΩ m² in r²SCAN. In r²SCAN and PBEsol and LAK this cell or the clean one lacks the second, refined self-consistent run, so their difference is less sure. In the transmission's longer slab r²SCAN leaves a force of 0.17 eV/Å on a relaxed atom.", "r²SCAN": 42.0, "PBEsol": 41.0, "LAK": 43.0}, {"member": "Cu at the (21-31) twin boundary of Ru (hcp), 3.21 per nm²", "note": "The clean boundary has 0.767 fΩ m² in r²SCAN. In r²SCAN and PBEsol and LAK this cell or the clean one lacks the second, refined self-consistent run, so their difference is less sure.", "r²SCAN": 9.0, "PBEsol": 8.0, "LAK": 9.0}, {"member": "Cu at the Σ11 (113)[1-10] symmetric tilt boundary of Al (fcc), 2.52 per nm²", "note": "The clean boundary has 0.347 fΩ m² in r²SCAN. In r²SCAN and PBEsol and LAK this cell or the clean one lacks the second, refined self-consistent run, so their difference is less sure.", "r²SCAN": 14.0, "PBEsol": 16.0, "LAK": 13.0}, {"member": "Cu at the Σ11 (113)[1-10] symmetric tilt boundary of Ir (fcc), 2.72 per nm²", "note": "The clean boundary has 0.284 fΩ m² in r²SCAN. In r²SCAN and PBEsol and LAK and PBEsol+SOC this cell or the clean one lacks the second, refined self-consistent run, so their difference is less sure.", "r²SCAN": 50.0, "PBEsol": 50.0, "LAK": 50.0, "PBEsol+SOC": 39.0}, {"member": "Cu at the Σ11 (113)[1-10] symmetric tilt boundary of Mo (bcc), 3.04 per nm²", "note": "The clean boundary has 0.858 fΩ m² in r²SCAN. In r²SCAN and PBEsol and LAK this cell or the clean one lacks the second, refined self-consistent run, so their difference is less sure. In the transmission's longer slab r²SCAN leaves a force of 0.16 eV/Å on a relaxed atom.", "r²SCAN": 29.0, "PBEsol": 28.0, "LAK": 32.0}, {"member": "Cu at the Σ11 (113)[1-10] symmetric tilt boundary of Rh (fcc), 2.78 per nm²", "note": "The clean boundary has 0.194 fΩ m² in r²SCAN. In r²SCAN and PBEsol and LAK this cell or the clean one lacks the second, refined self-consistent run, so their difference is less sure.", "r²SCAN": 45.0, "PBEsol": 44.0, "LAK": 46.0}, {"member": "Cu at the Σ11 (332)[1-10] symmetric tilt boundary of Mo (bcc), 4.3 per nm²", "note": "The clean boundary has 0.914 fΩ m² in r²SCAN. In r²SCAN and PBEsol and LAK this cell or the clean one lacks the second, refined self-consistent run, so their difference is less sure. In the transmission's longer slab r²SCAN leaves a force of 0.14 eV/Å on a relaxed atom.", "r²SCAN": -5.0, "PBEsol": -6.0, "LAK": -5.0}, {"member": "Cu at the Σ13 (431)[-111] symmetric tilt boundary of Mo (bcc), 3.95 per nm²", "note": "The clean boundary has 0.811 fΩ m² in r²SCAN. In r²SCAN and PBEsol and LAK this cell or the clean one lacks the second, refined self-consistent run, so their difference is less sure. In the transmission's longer slab r²SCAN leaves a force of 0.12 eV/Å on a relaxed atom.", "r²SCAN": 7.0, "PBEsol": 8.0, "LAK": 5.0}, {"member": "Cu at the Σ13 (510)[001] symmetric tilt boundary of Mo (bcc), 3.95 per nm²", "note": "The clean boundary has 0.588 fΩ m² in r²SCAN. In r²SCAN and PBEsol and LAK this cell or the clean one lacks the second, refined self-consistent run, so their difference is less sure.", "r²SCAN": 21.0, "PBEsol": 22.0, "LAK": 20.0}, {"member": "Cu at the Σ17 (530)[001] symmetric tilt boundary of Mo (bcc), 3.46 per nm²", "note": "The clean boundary has 0.861 fΩ m² in r²SCAN. In r²SCAN and PBEsol and LAK this cell or the clean one lacks the second, refined self-consistent run, so their difference is less sure.", "r²SCAN": -7.0, "PBEsol": -5.0, "LAK": -9.0}, {"member": "Cu at the Σ19 (116)[1-10] symmetric tilt boundary of Mo (bcc), 3.27 per nm²", "note": "The clean boundary has 0.851 fΩ m² in r²SCAN. In r²SCAN and PBEsol and LAK this cell or the clean one lacks the second, refined self-consistent run, so their difference is less sure.", "r²SCAN": -13.0, "PBEsol": -13.0, "LAK": -14.0}, {"member": "Cu at the Σ19 (331)[1-10] symmetric tilt boundary of Al (fcc), 2.88 per nm²", "note": "The clean boundary has 0.373 fΩ m² in r²SCAN. In r²SCAN and PBEsol and LAK this cell or the clean one lacks the second, refined self-consistent run, so their difference is less sure.", "r²SCAN": 15.0, "PBEsol": 16.0, "LAK": 15.0}, {"member": "Cu at the Σ3 (110) twist boundary of Mo (bcc), 2.37 per nm²", "note": "The clean boundary has 0.76 fΩ m² in r²SCAN. In r²SCAN and PBEsol and LAK this cell or the clean one lacks the second, refined self-consistent run, so their difference is less sure.", "r²SCAN": 16.0, "PBEsol": 14.0, "LAK": 16.0}, {"member": "Cu at the Σ3 (111)[1-10] symmetric tilt boundary of Al (fcc), 2.89 per nm²", "note": "The clean boundary has 0.136 fΩ m² in r²SCAN. In r²SCAN the guest hardly binds to this boundary, if at all, so it wouldn't gather there. Its site lies 0.0 Å from the plane. The methods differ by more than twofold on what the guest adds, so its size is unsettled. In r²SCAN and PBEsol and LAK this cell or the clean one lacks the second, refined self-consistent run, so their difference is less sure.", "r²SCAN": -6.0, "PBEsol": 1.0, "LAK": -6.0}, {"member": "Cu at the Σ3 (111)[1-10] symmetric tilt boundary of Ir (fcc), 3.12 per nm²", "note": "The clean boundary has 0.0979 fΩ m² in r²SCAN. In r²SCAN and PBEsol and LAK and PBEsol+SOC this cell or the clean one lacks the second, refined self-consistent run, so their difference is less sure.", "r²SCAN": 219.0, "PBEsol": 219.0, "LAK": 225.0, "PBEsol+SOC": 153.0}, {"member": "Cu at the Σ3 (111)[1-10] symmetric tilt boundary of Mo (bcc), 2.91 per nm²", "note": "The clean boundary has 0.787 fΩ m² in r²SCAN. In r²SCAN and PBEsol and LAK this cell or the clean one lacks the second, refined self-consistent run, so their difference is less sure.", "r²SCAN": 3.0, "PBEsol": 2.0, "LAK": 5.0}, {"member": "Cu at the Σ3 (111)[1-10] symmetric tilt boundary of Rh (fcc), 3.2 per nm²", "note": "The clean boundary has 0.0737 fΩ m² in r²SCAN. In r²SCAN and PBEsol and LAK this cell or the clean one lacks the second, refined self-consistent run, so their difference is less sure.", "r²SCAN": 184.0, "PBEsol": 175.0, "LAK": 203.0}, {"member": "Cu at the Σ3 (111)[1-10] symmetric tilt boundary of W (bcc), 2.87 per nm²", "note": "The clean boundary has 1.47 fΩ m² in r²SCAN. In r²SCAN and PBEsol and LAK and PBEsol+SOC this cell or the clean one lacks the second, refined self-consistent run, so their difference is less sure.", "r²SCAN": -19.0, "PBEsol": -21.0, "LAK": -17.0, "PBEsol+SOC": -18.0}, {"member": "Cu at the Σ3 (112)[1-10] symmetric tilt boundary of Al (fcc), 2.56 per nm²", "note": "The clean boundary has 0.339 fΩ m² in r²SCAN. From its start at the searched site the grains slid by 0.4 Å, and neighbours' distances changed by up to 1.3 Å. So the boundary has changed its form, and the added resistance includes that. In r²SCAN and PBEsol and LAK this cell or the clean one lacks the second, refined self-consistent run, so their difference is less sure.", "r²SCAN": 0.0, "PBEsol": 5.0, "LAK": -1.0}, {"member": "Cu at the Σ3 (112)[1-10] symmetric tilt boundary of Ir (fcc), 2.76 per nm²", "note": "The clean boundary has 0.575 fΩ m² in r²SCAN. In r²SCAN and PBEsol and LAK and PBEsol+SOC this cell or the clean one lacks the second, refined self-consistent run, so their difference is less sure.", "r²SCAN": 28.0, "PBEsol": 29.0, "LAK": 28.0, "PBEsol+SOC": 29.0}, {"member": "Cu at the Σ3 (112)[1-10] symmetric tilt boundary of Mo (bcc), 2.74 per nm²", "note": "The clean boundary has 0.66 fΩ m² in r²SCAN. In r²SCAN and PBEsol and LAK this cell or the clean one lacks the second, refined self-consistent run, so their difference is less sure. In the transmission's longer slab r²SCAN leaves a force of 0.12 eV/Å on a relaxed atom.", "r²SCAN": 20.0, "PBEsol": 19.0, "LAK": 21.0}, {"member": "Cu at the Σ3 (112)[1-10] symmetric tilt boundary of Rh (fcc), 2.83 per nm²", "note": "The clean boundary has 0.368 fΩ m² in r²SCAN. In r²SCAN and PBEsol and LAK this cell or the clean one lacks the second, refined self-consistent run, so their difference is less sure.", "r²SCAN": 21.0, "PBEsol": 19.0, "LAK": 23.0}, {"member": "Cu at the Σ3 (112)[1-10] symmetric tilt boundary of W (bcc), 2.71 per nm²", "note": "The clean boundary has 0.995 fΩ m² in r²SCAN. In r²SCAN and PBEsol and LAK and PBEsol+SOC this cell or the clean one lacks the second, refined self-consistent run, so their difference is less sure. In the transmission's longer slab r²SCAN leaves a force of 0.11 eV/Å on a relaxed atom.", "r²SCAN": 27.0, "PBEsol": 22.0, "LAK": 39.0, "PBEsol+SOC": 20.0}, {"member": "Cu at the Σ5 (001) twist boundary of Al (fcc), 2.51 per nm²", "note": "The clean boundary has 0.282 fΩ m² in r²SCAN. From its start at the searched site the grains slid by 0.7 Å, and neighbours' distances changed by up to 0.6 Å. So the boundary has changed its form, and the added resistance includes that. In r²SCAN and PBEsol and LAK this cell or the clean one lacks the second, refined self-consistent run, so their difference is less sure.", "r²SCAN": 0.0, "PBEsol": 4.0, "LAK": -1.0}, {"member": "Cu at the Σ5 (001) twist boundary of Ir (fcc), 2.71 per nm²", "note": "The clean boundary has 0.604 fΩ m² in r²SCAN. In r²SCAN and PBEsol and LAK and PBEsol+SOC this cell or the clean one lacks the second, refined self-consistent run, so their difference is less sure.", "r²SCAN": 23.0, "PBEsol": 21.0, "LAK": 25.0, "PBEsol+SOC": 20.0}, {"member": "Cu at the Σ5 (001) twist boundary of Mo (bcc), 2.01 per nm²", "note": "The clean boundary has 1.12 fΩ m² in r²SCAN. In r²SCAN and PBEsol and LAK this cell or the clean one lacks the second, refined self-consistent run, so their difference is less sure. In the transmission's longer slab r²SCAN leaves a force of 0.11 eV/Å on a relaxed atom.", "r²SCAN": -3.0, "PBEsol": -4.0, "LAK": -2.0}, {"member": "Cu at the Σ5 (001) twist boundary of Rh (fcc), 2.77 per nm²", "note": "The clean boundary has 0.398 fΩ m² in r²SCAN. In r²SCAN and PBEsol and LAK this cell or the clean one lacks the second, refined self-consistent run, so their difference is less sure.", "r²SCAN": 13.0, "PBEsol": 11.0, "LAK": 15.0}, {"member": "Cu at the Σ5 (210)[001] symmetric tilt boundary of Al (fcc), 2.8 per nm²", "note": "The clean boundary has 0.437 fΩ m² in r²SCAN. In r²SCAN and PBEsol and LAK this cell or the clean one lacks the second, refined self-consistent run, so their difference is less sure.", "r²SCAN": -6.0, "PBEsol": -4.0, "LAK": -6.0}, {"member": "Cu at the Σ5 (210)[001] symmetric tilt boundary of Ir (fcc), 3.03 per nm²", "note": "The clean boundary has 0.456 fΩ m² in r²SCAN. In r²SCAN and PBEsol and LAK and PBEsol+SOC this cell or the clean one lacks the second, refined self-consistent run, so their difference is less sure. In the transmission's longer slab r²SCAN leaves a force of 0.11 eV/Å on a relaxed atom.", "r²SCAN": 62.0, "PBEsol": 60.0, "LAK": 62.0, "PBEsol+SOC": 53.0}, {"member": "Cu at the Σ5 (210)[001] symmetric tilt boundary of Mo (bcc), 1.13 per nm²", "note": "The clean boundary has 0.946 fΩ m² in r²SCAN. In r²SCAN and PBEsol and LAK this cell or the clean one lacks the second, refined self-consistent run, so their difference is less sure.", "r²SCAN": -3.0, "PBEsol": -4.0, "LAK": -2.0}, {"member": "Cu at the Σ5 (210)[001] symmetric tilt boundary of Rh (fcc), 3.1 per nm²", "note": "The clean boundary has 0.309 fΩ m² in r²SCAN. In r²SCAN and PBEsol and LAK this cell or the clean one lacks the second, refined self-consistent run, so their difference is less sure. In the transmission's longer slab r²SCAN leaves a force of 0.12 eV/Å on a relaxed atom.", "r²SCAN": 43.0, "PBEsol": 42.0, "LAK": 41.0}, {"member": "Cu at the Σ5 (210)[001] symmetric tilt boundary of W (bcc), 1.11 per nm²", "note": "The clean boundary has 1.42 fΩ m² in r²SCAN. In r²SCAN and PBEsol and LAK and PBEsol+SOC this cell or the clean one lacks the second, refined self-consistent run, so their difference is less sure. In the transmission's longer slab r²SCAN leaves a force of 0.14 eV/Å on a relaxed atom.", "r²SCAN": 2.0, "PBEsol": 0.0, "LAK": 4.0, "PBEsol+SOC": -1.0}, {"member": "Cu at the Σ5 (310)[001] symmetric tilt boundary of Al (fcc), 3.96 per nm²", "note": "The clean boundary has 0.345 fΩ m² in r²SCAN. In r²SCAN and PBEsol and LAK this cell or the clean one lacks the second, refined self-consistent run, so their difference is less sure.", "r²SCAN": 25.0, "PBEsol": 26.0, "LAK": 25.0}, {"member": "Cu at the Σ5 (310)[001] symmetric tilt boundary of Ir (fcc), 4.28 per nm²", "note": "The clean boundary has 0.789 fΩ m² in r²SCAN. In r²SCAN and PBEsol and LAK and PBEsol+SOC this cell or the clean one lacks the second, refined self-consistent run, so their difference is less sure. In the transmission's longer slab r²SCAN leaves a force of 0.10 eV/Å on a relaxed atom.", "r²SCAN": -7.0, "PBEsol": -8.0, "LAK": -6.0, "PBEsol+SOC": -7.0}, {"member": "Cu at the Σ5 (310)[001] symmetric tilt boundary of Mo (bcc), 3.19 per nm²", "note": "The clean boundary has 0.668 fΩ m² in r²SCAN. From its start at the searched site the grains slid by 0.5 Å, and neighbours' distances changed by up to 0.3 Å. So the boundary has changed its form, and the added resistance includes that. In r²SCAN and PBEsol and LAK this cell or the clean one lacks the second, refined self-consistent run, so their difference is less sure.", "r²SCAN": 32.0, "PBEsol": 33.0, "LAK": 32.0}, {"member": "Cu at the Σ5 (310)[001] symmetric tilt boundary of Rh (fcc), 4.38 per nm²", "note": "The clean boundary has 0.525 fΩ m² in r²SCAN. In r²SCAN and PBEsol and LAK this cell or the clean one lacks the second, refined self-consistent run, so their difference is less sure. In the transmission's longer slab r²SCAN leaves a force of 0.12 eV/Å on a relaxed atom.", "r²SCAN": 13.0, "PBEsol": 10.0, "LAK": 15.0}, {"member": "Cu at the Σ5 (310)[001] symmetric tilt boundary of W (bcc), 3.15 per nm²", "note": "The clean boundary has 1.13 fΩ m² in r²SCAN. In r²SCAN and PBEsol and LAK and PBEsol+SOC this cell or the clean one lacks the second, refined self-consistent run, so their difference is less sure.", "r²SCAN": 27.0, "PBEsol": 29.0, "LAK": 31.0, "PBEsol+SOC": 26.0}, {"member": "Cu at the Σ7 (0001) twist boundary of Ru (hcp), 2.26 per nm²", "note": "The clean boundary has 0.627 fΩ m² in r²SCAN. From its start at the searched site the grains slid by 0.6 Å, and neighbours' distances changed by up to 0.6 Å. So the boundary has changed its form, and the added resistance includes that. In r²SCAN and PBEsol and LAK this cell or the clean one lacks the second, refined self-consistent run, so their difference is less sure.", "r²SCAN": 8.0, "PBEsol": 8.0, "LAK": 7.0}, {"member": "Cu at the Σ7 (21-30)[0001] symmetric tilt boundary of Ru (hcp), 3.28 per nm²", "note": "The clean boundary has 0.576 fΩ m² in r²SCAN. From its start at the searched site the grains slid by 0.4 Å, and neighbours' distances changed by up to 0.3 Å. So the boundary has changed its form, and the added resistance includes that. In r²SCAN and PBEsol and LAK this cell or the clean one lacks the second, refined self-consistent run, so their difference is less sure.", "r²SCAN": 4.0, "PBEsol": 2.0, "LAK": 5.0}, {"member": "Cu at the Σ7 (321)[-111] symmetric tilt boundary of Al (fcc), 3.35 per nm²", "note": "The clean boundary has 0.375 fΩ m² in r²SCAN. In r²SCAN and PBEsol and LAK this cell or the clean one lacks the second, refined self-consistent run, so their difference is less sure.", "r²SCAN": 14.0, "PBEsol": 17.0, "LAK": 13.0}, {"member": "Cu at the Σ7 (321)[-111] symmetric tilt boundary of Ir (fcc), 3.62 per nm²", "note": "The clean boundary has 0.755 fΩ m² in r²SCAN. In r²SCAN and PBEsol and LAK and PBEsol+SOC this cell or the clean one lacks the second, refined self-consistent run, so their difference is less sure.", "r²SCAN": 22.0, "PBEsol": 22.0, "LAK": 20.0, "PBEsol+SOC": 23.0}, {"member": "Cu at the Σ7 (321)[-111] symmetric tilt boundary of Mo (bcc), 2.69 per nm²", "note": "The clean boundary has 0.767 fΩ m² in r²SCAN. In r²SCAN and PBEsol and LAK this cell or the clean one lacks the second, refined self-consistent run, so their difference is less sure. In the transmission's longer slab r²SCAN leaves a force of 0.12 eV/Å on a relaxed atom.", "r²SCAN": 26.0, "PBEsol": 25.0, "LAK": 26.0}, {"member": "Cu at the Σ7 (321)[-111] symmetric tilt boundary of Rh (fcc), 3.7 per nm²", "note": "The clean boundary has 0.503 fΩ m² in r²SCAN. In r²SCAN and PBEsol and LAK this cell or the clean one lacks the second, refined self-consistent run, so their difference is less sure.", "r²SCAN": -11.0, "PBEsol": -10.0, "LAK": -11.0}, {"member": "Cu at the Σ9 (114)[1-10] symmetric tilt boundary of Ir (fcc), 3.19 per nm²", "note": "The clean boundary has 0.55 fΩ m² in r²SCAN. Few or none of the search's random starts led straight to this form, so a lower one may well exist. In r²SCAN and PBEsol and LAK and PBEsol+SOC this cell or the clean one lacks the second, refined self-consistent run, so their difference is less sure.", "r²SCAN": 9.0, "PBEsol": 8.0, "LAK": 10.0, "PBEsol+SOC": 7.0}, {"member": "Cu at the Σ9 (114)[1-10] symmetric tilt boundary of Mo (bcc), 2.37 per nm²", "note": "The clean boundary has 0.891 fΩ m² in r²SCAN. In r²SCAN and PBEsol and LAK this cell or the clean one lacks the second, refined self-consistent run, so their difference is less sure.", "r²SCAN": -7.0, "PBEsol": -5.0, "LAK": -9.0}, {"member": "Cu at the Σ9 (114)[1-10] symmetric tilt boundary of Rh (fcc), 3.26 per nm²", "note": "The clean boundary has 0.41 fΩ m² in r²SCAN. In r²SCAN and PBEsol and LAK this cell or the clean one lacks the second, refined self-consistent run, so their difference is less sure.", "r²SCAN": 12.0, "PBEsol": 11.0, "LAK": 12.0}, {"member": "Cu at the Σ9 (114)[1-10] symmetric tilt boundary of W (bcc), 2.35 per nm²", "note": "The clean boundary has 1.32 fΩ m² in r²SCAN. The methods differ by more than twofold on what the guest adds, so its size is unsettled. In r²SCAN and PBEsol and LAK and PBEsol+SOC this cell or the clean one lacks the second, refined self-consistent run, so their difference is less sure. In the transmission's longer slab r²SCAN leaves a force of 0.11 eV/Å on a relaxed atom.", "r²SCAN": 0.0, "PBEsol": 1.0, "LAK": -3.0, "PBEsol+SOC": -9.0}, {"member": "Cu at the Σ9 (221)[1-10] symmetric tilt boundary of Al (fcc), 4.18 per nm²", "note": "The clean boundary has 0.387 fΩ m² in r²SCAN. From its start at the searched site the grains slid by 0.4 Å, and neighbours' distances changed by up to 0.2 Å. So the boundary has changed its form, and the added resistance includes that. In r²SCAN and PBEsol and LAK this cell or the clean one lacks the second, refined self-consistent run, so their difference is less sure.", "r²SCAN": 7.0, "PBEsol": 8.0, "LAK": 8.0}, {"member": "Cu at the Σ9 (221)[1-10] symmetric tilt boundary of Ir (fcc), 2.25 per nm²", "note": "The clean boundary has 0.634 fΩ m² in r²SCAN. In r²SCAN and PBEsol and LAK and PBEsol+SOC this cell or the clean one lacks the second, refined self-consistent run, so their difference is less sure.", "r²SCAN": 5.0, "PBEsol": 6.0, "LAK": 5.0, "PBEsol+SOC": 5.0}, {"member": "Cu at the Σ9 (221)[1-10] symmetric tilt boundary of Mo (bcc), 3.36 per nm²", "note": "The clean boundary has 0.894 fΩ m² in r²SCAN. In r²SCAN and PBEsol and LAK this cell or the clean one lacks the second, refined self-consistent run, so their difference is less sure.", "r²SCAN": 12.0, "PBEsol": 11.0, "LAK": 14.0}, {"member": "Cu at the Σ9 (221)[1-10] symmetric tilt boundary of Rh (fcc), 2.31 per nm²", "note": "The clean boundary has 0.404 fΩ m² in r²SCAN. In r²SCAN and PBEsol and LAK this cell or the clean one lacks the second, refined self-consistent run, so their difference is less sure.", "r²SCAN": 21.0, "PBEsol": 20.0, "LAK": 22.0}, {"member": "Cu in place of Al at the (101)[010] symmetric tilt boundary of CuAl2 (θ phase), 4.34 per nm²", "note": "The clean boundary has 0.669 fΩ m² in r²SCAN. In r²SCAN and PBEsol and LAK this cell or the clean one lacks the second, refined self-consistent run, so their difference is less sure.", "r²SCAN": -10.0, "PBEsol": -14.0, "LAK": -7.0}, {"member": "Cu in place of Al at the (112)[1-10] symmetric tilt boundary of CuAl2 (θ phase), 1.21 per nm²", "note": "The clean boundary has 0.588 fΩ m² in r²SCAN. Its disturbed atoms lie in separate layers, or spread over more than 9 Å, so it may include a fault beside the named boundary, and its values are those of the whole. Few or none of the search's random starts led straight to this form, so a lower one may well exist. In r²SCAN and PBEsol and LAK this cell or the clean one lacks the second, refined self-consistent run, so their difference is less sure.", "r²SCAN": -3.0, "PBEsol": -4.0, "LAK": -3.0}, {"member": "Cu in place of Al at the (211) twin boundary of CuAl2 (θ phase), 2.71 per nm²", "note": "The clean boundary has 0.914 fΩ m² in r²SCAN. Its disturbed atoms lie in separate layers, or spread over more than 9 Å, so it may include a fault beside the named boundary, and its values are those of the whole. In r²SCAN and PBEsol and LAK this cell or the clean one lacks the second, refined self-consistent run, so their difference is less sure.", "r²SCAN": 19.0, "PBEsol": 21.0, "LAK": 19.0}, {"member": "Cu in place of Al at the Σ11 (113)[1-10] symmetric tilt boundary of Al3Sc (L12), 1.81 per nm²", "note": "The clean boundary has 1.74 fΩ m² in r²SCAN. In r²SCAN the guest hardly binds to this boundary, if at all, so it wouldn't gather there. Its site lies 1.4 Å from the plane. In r²SCAN and PBEsol and LAK this cell or the clean one lacks the second, refined self-consistent run, so their difference is less sure.", "r²SCAN": 9.0, "PBEsol": 8.0, "LAK": 8.0}, {"member": "Cu in place of Al at the Σ3 (111)[1-10] symmetric tilt boundary of NiAl (CsCl type), 3.52 per nm²", "note": "The clean boundary has 0.7 fΩ m² in r²SCAN. In r²SCAN the guest hardly binds to this boundary, if at all, so it wouldn't gather there. Its site lies 3.6 Å from the plane, inside a grain. In r²SCAN and PBEsol and LAK this cell or the clean one lacks the second, refined self-consistent run, so their difference is less sure.", "r²SCAN": 28.0, "PBEsol": 29.0, "LAK": 30.0}, {"member": "Cu in place of Al at the Σ3 (111)[1-10] symmetric tilt boundary of RuAl (CsCl type), 3.24 per nm²", "note": "The clean boundary has 1.5 fΩ m² in r²SCAN. In r²SCAN and PBEsol and LAK this cell or the clean one lacks the second, refined self-consistent run, so their difference is less sure.", "r²SCAN": -15.0, "PBEsol": -17.0, "LAK": -15.0}, {"member": "Cu in place of Al at the Σ3 (112)[1-10] symmetric tilt boundary of Al3Sc (L12), 1.22 per nm²", "note": "The clean boundary has 1.78 fΩ m² in r²SCAN. In r²SCAN the guest hardly binds to this boundary, if at all, so it wouldn't gather there. Its site lies 1.9 Å from the plane. In r²SCAN and PBEsol and LAK this cell or the clean one lacks the second, refined self-consistent run, so their difference is less sure. In the transmission's longer slab r²SCAN leaves a force of 0.10 eV/Å on a relaxed atom.", "r²SCAN": 11.0, "PBEsol": 11.0, "LAK": 12.0}, {"member": "Cu in place of Al at the Σ3 (112)[1-10] symmetric tilt boundary of NiAl (CsCl type), 2.49 per nm²", "note": "The clean boundary has 0.291 fΩ m² in r²SCAN. In r²SCAN and PBEsol and LAK this cell or the clean one lacks the second, refined self-consistent run, so their difference is less sure.", "r²SCAN": 16.0, "PBEsol": 16.0, "LAK": 15.0}, {"member": "Cu in place of Al at the Σ3 (112)[1-10] symmetric tilt boundary of RuAl (CsCl type), 2.29 per nm²", "note": "The clean boundary has 0.655 fΩ m² in r²SCAN. The dilute search set a lower form aside, since the host changed in it or the guest left. In r²SCAN and PBEsol and LAK this cell or the clean one lacks the second, refined self-consistent run, so their difference is less sure.", "r²SCAN": 23.0, "PBEsol": 23.0, "LAK": 24.0}, {"member": "Cu in place of Al at the Σ5 (210)[001] symmetric tilt boundary of Al3Sc (L12), 2.68 per nm²", "note": "The clean boundary has 1.54 fΩ m² in r²SCAN. In r²SCAN and PBEsol and LAK this cell or the clean one lacks the second, refined self-consistent run, so their difference is less sure.", "r²SCAN": 41.0, "PBEsol": 42.0, "LAK": 42.0}, {"member": "Cu in place of Al at the Σ5 (210)[001] symmetric tilt boundary of NiAl (CsCl type), 2.73 per nm²", "note": "The clean boundary has 0.817 fΩ m² in r²SCAN. In r²SCAN and PBEsol and LAK this cell or the clean one lacks the second, refined self-consistent run, so their difference is less sure.", "r²SCAN": 12.0, "PBEsol": 14.0, "LAK": 12.0}, {"member": "Cu in place of Al at the Σ5 (210)[001] symmetric tilt boundary of RuAl (CsCl type), 2.51 per nm²", "note": "The clean boundary has 1.81 fΩ m² in r²SCAN. In r²SCAN and PBEsol and LAK this cell or the clean one lacks the second, refined self-consistent run, so their difference is less sure. In the transmission's longer slab r²SCAN leaves a force of 0.16 eV/Å on a relaxed atom.", "r²SCAN": -5.0, "PBEsol": -6.0, "LAK": -4.0}, {"member": "Cu in place of Al at the Σ5 (310)[001] symmetric tilt boundary of Al3Sc (L12), 1.89 per nm²", "note": "The clean boundary has 1.79 fΩ m² in r²SCAN. In r²SCAN and PBEsol and LAK this cell or the clean one lacks the second, refined self-consistent run, so their difference is less sure.", "r²SCAN": 7.0, "PBEsol": 7.0, "LAK": 8.0}, {"member": "Cu in place of Al at the Σ5 (310)[001] symmetric tilt boundary of CuAl2 (θ phase), 2.2 per nm²", "note": "The clean boundary has 0.502 fΩ m² in r²SCAN. Its disturbed atoms lie in separate layers, or spread over more than 9 Å, so it may include a fault beside the named boundary, and its values are those of the whole. In r²SCAN and PBEsol and LAK this cell or the clean one lacks the second, refined self-consistent run, so their difference is less sure.", "r²SCAN": 12.0, "PBEsol": 14.0, "LAK": 12.0}, {"member": "Cu in place of Al at the Σ5 (310)[001] symmetric tilt boundary of NiAl (CsCl type), 3.86 per nm²", "note": "The clean boundary has 0.575 fΩ m² in r²SCAN. In r²SCAN and PBEsol and LAK this cell or the clean one lacks the second, refined self-consistent run, so their difference is less sure.", "r²SCAN": -4.0, "PBEsol": -1.0, "LAK": -6.0}, {"member": "Cu in place of Al at the Σ5 (310)[001] symmetric tilt boundary of RuAl (CsCl type), 3.55 per nm²", "note": "The clean boundary has 2.39 fΩ m² in r²SCAN. In r²SCAN and PBEsol and LAK this cell or the clean one lacks the second, refined self-consistent run, so their difference is less sure. In the transmission's longer slab r²SCAN leaves a force of 0.11 eV/Å on a relaxed atom.", "r²SCAN": 10.0, "PBEsol": 8.0, "LAK": 13.0}, {"member": "Cu in place of Al at the Σ7 (321)[-111] symmetric tilt boundary of NiAl (CsCl type), 3.26 per nm²", "note": "The clean boundary has 0.739 fΩ m² in r²SCAN. In r²SCAN and PBEsol and LAK this cell or the clean one lacks the second, refined self-consistent run, so their difference is less sure.", "r²SCAN": 11.0, "PBEsol": 10.0, "LAK": 12.0}, {"member": "Cu in place of Al at the Σ7 (321)[-111] symmetric tilt boundary of RuAl (CsCl type), 3.0 per nm²", "note": "The clean boundary has 1.12 fΩ m² in r²SCAN. In r²SCAN and PBEsol and LAK this cell or the clean one lacks the second, refined self-consistent run, so their difference is less sure.", "r²SCAN": -5.0, "PBEsol": -5.0, "LAK": -6.0}, {"member": "Cu in place of Al at the Σ9 (221)[1-10] symmetric tilt boundary of NiAl (CsCl type), 4.06 per nm²", "note": "The clean boundary has 1.11 fΩ m² in r²SCAN. Few or none of the search's random starts led straight to this form, so a lower one may well exist. In r²SCAN and PBEsol and LAK this cell or the clean one lacks the second, refined self-consistent run, so their difference is less sure.", "r²SCAN": 0.0, "PBEsol": 1.0, "LAK": -1.0}, {"member": "Cu in place of Al at the Σ9 (221)[1-10] symmetric tilt boundary of RuAl (CsCl type), 3.75 per nm²", "note": "The clean boundary has 0.85 fΩ m² in r²SCAN. In r²SCAN and PBEsol and LAK this cell or the clean one lacks the second, refined self-consistent run, so their difference is less sure.", "r²SCAN": 40.0, "PBEsol": 38.0, "LAK": 41.0}, {"member": "Cu in place of Co at the Σ11 (113)[1-10] symmetric tilt boundary of CoSi2 (fluorite), 2.13 per nm²", "note": "The clean boundary has 1.99 fΩ m² in r²SCAN. In r²SCAN the guest hardly binds to this boundary, if at all, so it wouldn't gather there. Its site lies 1.1 Å from the plane. In r²SCAN and PBEsol and LAK this cell or the clean one lacks the second, refined self-consistent run, so their difference is less sure.", "r²SCAN": -14.0, "PBEsol": -12.0, "LAK": -15.0}, {"member": "Cu in place of Co at the Σ3 (112)[1-10] symmetric tilt boundary of CoSi2 (fluorite), 2.89 per nm²", "note": "The clean boundary has 1.71 fΩ m² in r²SCAN. From its start at the searched site the grains slid by 0.4 Å, and neighbours' distances changed by up to 0.4 Å. So the boundary has changed its form, and the added resistance includes that. In r²SCAN and PBEsol and LAK this cell or the clean one lacks the second, refined self-consistent run, so their difference is less sure.", "r²SCAN": -24.0, "PBEsol": -23.0, "LAK": -25.0}, {"member": "Cu in place of Co at the Σ5 (310)[001] symmetric tilt boundary of CoSi2 (fluorite), 1.12 per nm²", "note": "The clean boundary has 2.35 fΩ m² in r²SCAN. Few or none of the search's random starts led straight to this form, so a lower one may well exist. In r²SCAN and PBEsol and LAK this cell or the clean one lacks the second, refined self-consistent run, so their difference is less sure.", "r²SCAN": 1.0, "PBEsol": 1.0, "LAK": 1.0}, {"member": "Cu in place of Co at the Σ9 (221)[1-10] symmetric tilt boundary of CoSi2 (fluorite), 2.36 per nm²", "note": "The clean boundary has 1.98 fΩ m² in r²SCAN. In r²SCAN and PBEsol and LAK this cell or the clean one lacks the second, refined self-consistent run, so their difference is less sure.", "r²SCAN": 3.0, "PBEsol": 3.0, "LAK": 3.0}, {"member": "Cu in place of Mo at the (112)[1-10] symmetric tilt boundary of MoSi2 (C11b), 2.44 per nm²", "note": "The clean boundary has 14.8 fΩ m² in r²SCAN. The methods differ by more than twofold on what the guest adds, so its size is unsettled. In r²SCAN and PBEsol and LAK this cell or the clean one lacks the second, refined self-consistent run, so their difference is less sure. That matters more in this crystal. In the transmission's longer slab r²SCAN leaves a force of 0.11 eV/Å on a relaxed atom. In r²SCAN, PBEsol and LAK: a crystal has few channels. ", "r²SCAN": 40.0, "PBEsol": 24.0, "LAK": 52.0}, {"member": "Cu in place of Ni at the (011) twin boundary of NiSi (MnP type), 3.01 per nm²", "note": "The clean boundary has 1.84 fΩ m² in r²SCAN. In r²SCAN and PBEsol and LAK this cell or the clean one lacks the second, refined self-consistent run, so their difference is less sure.", "r²SCAN": -5.0, "PBEsol": -4.0, "LAK": -6.0}, {"member": "Cu in place of Ni at the (101) twin boundary of NiSi (MnP type), 1.98 per nm²", "note": "The clean boundary has 1.67 fΩ m² in r²SCAN. Few or none of the search's random starts led straight to this form, so a lower one may well exist. In r²SCAN and PBEsol and LAK this cell or the clean one lacks the second, refined self-consistent run, so their difference is less sure.", "r²SCAN": -32.0, "PBEsol": -32.0, "LAK": -31.0}, {"member": "Cu in place of Ni at the (110) twin boundary of NiSi (MnP type), 2.94 per nm²", "note": "The clean boundary has 1.17 fΩ m² in r²SCAN. In r²SCAN and PBEsol and LAK this cell or the clean one lacks the second, refined self-consistent run, so their difference is less sure.", "r²SCAN": -10.0, "PBEsol": -11.0, "LAK": -9.0}, {"member": "Cu in place of Ni at the (111) twin boundary of NiSi (MnP type), 2.63 per nm²", "note": "The clean boundary has 1.55 fΩ m² in r²SCAN. In r²SCAN and PBEsol and LAK this cell or the clean one lacks the second, refined self-consistent run, so their difference is less sure.", "r²SCAN": -6.0, "PBEsol": -6.0, "LAK": -7.0}, {"member": "Cu in place of Ni at the Σ3 (111)[1-10] symmetric tilt boundary of NiAl (CsCl type), 3.52 per nm²", "note": "The clean boundary has 0.7 fΩ m² in r²SCAN. In r²SCAN and PBEsol and LAK this cell or the clean one lacks the second, refined self-consistent run, so their difference is less sure.", "r²SCAN": 5.0, "PBEsol": 5.0, "LAK": 5.0}, {"member": "Cu in place of Ni at the Σ3 (112)[1-10] symmetric tilt boundary of NiAl (CsCl type), 2.49 per nm²", "note": "The clean boundary has 0.291 fΩ m² in r²SCAN. In r²SCAN and PBEsol and LAK this cell or the clean one lacks the second, refined self-consistent run, so their difference is less sure.", "r²SCAN": 4.0, "PBEsol": 4.0, "LAK": 4.0}, {"member": "Cu in place of Ni at the Σ5 (210)[001] symmetric tilt boundary of NiAl (CsCl type), 2.73 per nm²", "note": "The clean boundary has 0.817 fΩ m² in r²SCAN. In r²SCAN and PBEsol and LAK this cell or the clean one lacks the second, refined self-consistent run, so their difference is less sure.", "r²SCAN": 6.0, "PBEsol": 5.0, "LAK": 6.0}, {"member": "Cu in place of Ni at the Σ5 (310)[001] symmetric tilt boundary of NiAl (CsCl type), 3.86 per nm²", "note": "The clean boundary has 0.575 fΩ m² in r²SCAN. In r²SCAN and PBEsol and LAK this cell or the clean one lacks the second, refined self-consistent run, so their difference is less sure.", "r²SCAN": 4.0, "PBEsol": 4.0, "LAK": 5.0}, {"member": "Cu in place of Ni at the Σ7 (321)[-111] symmetric tilt boundary of NiAl (CsCl type), 3.26 per nm²", "note": "The clean boundary has 0.739 fΩ m² in r²SCAN. In r²SCAN and PBEsol and LAK this cell or the clean one lacks the second, refined self-consistent run, so their difference is less sure.", "r²SCAN": 1.0, "PBEsol": 1.0, "LAK": 0.0}, {"member": "Cu in place of Ni at the Σ9 (221)[1-10] symmetric tilt boundary of NiAl (CsCl type), 4.06 per nm²", "note": "The clean boundary has 1.11 fΩ m² in r²SCAN. Few or none of the search's random starts led straight to this form, so a lower one may well exist. In r²SCAN and PBEsol and LAK this cell or the clean one lacks the second, refined self-consistent run, so their difference is less sure.", "r²SCAN": -11.0, "PBEsol": -10.0, "LAK": -12.0}, {"member": "Cu in place of Ru at the Σ3 (111)[1-10] symmetric tilt boundary of RuAl (CsCl type), 3.24 per nm²", "note": "The clean boundary has 1.5 fΩ m² in r²SCAN. In r²SCAN the guest hardly binds to this boundary, if at all, so it wouldn't gather there. Its site lies 1.3 Å from the plane. The methods differ by more than twofold on what the guest adds, so its size is unsettled. In r²SCAN and PBEsol and LAK this cell or the clean one lacks the second, refined self-consistent run, so their difference is less sure.", "r²SCAN": 11.0, "PBEsol": 5.0, "LAK": 16.0}, {"member": "Cu in place of Ru at the Σ3 (112)[1-10] symmetric tilt boundary of RuAl (CsCl type), 2.29 per nm²", "note": "The clean boundary has 0.655 fΩ m² in r²SCAN. In r²SCAN and PBEsol and LAK this cell or the clean one lacks the second, refined self-consistent run, so their difference is less sure.", "r²SCAN": 46.0, "PBEsol": 50.0, "LAK": 42.0}, {"member": "Cu in place of Ru at the Σ5 (210)[001] symmetric tilt boundary of RuAl (CsCl type), 2.51 per nm²", "note": "The clean boundary has 1.81 fΩ m² in r²SCAN. In r²SCAN the guest hardly binds to this boundary, if at all, so it wouldn't gather there. Its site lies 0.7 Å from the plane. In r²SCAN and PBEsol and LAK this cell or the clean one lacks the second, refined self-consistent run, so their difference is less sure. In the transmission's longer slab r²SCAN leaves a force of 0.16 eV/Å on a relaxed atom.", "r²SCAN": 3.0, "PBEsol": 4.0, "LAK": 4.0}, {"member": "Cu in place of Ru at the Σ5 (310)[001] symmetric tilt boundary of RuAl (CsCl type), 3.55 per nm²", "note": "The clean boundary has 2.39 fΩ m² in r²SCAN. In r²SCAN the guest hardly binds to this boundary, if at all, so it wouldn't gather there. Its site lies 0.3 Å from the plane. The methods disagree on whether this site attracts the guest. It was chosen in r²SCAN, and the other methods may bind the guest at another site. In r²SCAN and PBEsol and LAK this cell or the clean one lacks the second, refined self-consistent run, so their difference is less sure. In the transmission's longer slab r²SCAN leaves a force of 0.11 eV/Å on a relaxed atom.", "r²SCAN": -11.0, "PBEsol": -10.0, "LAK": -10.0}, {"member": "Cu in place of Ru at the Σ7 (321)[-111] symmetric tilt boundary of RuAl (CsCl type), 3.0 per nm²", "note": "The clean boundary has 1.12 fΩ m² in r²SCAN. In r²SCAN and PBEsol and LAK this cell or the clean one lacks the second, refined self-consistent run, so their difference is less sure.", "r²SCAN": -10.0, "PBEsol": -9.0, "LAK": -11.0}, {"member": "Cu in place of Ru at the Σ9 (221)[1-10] symmetric tilt boundary of RuAl (CsCl type), 3.75 per nm²", "note": "The clean boundary has 0.85 fΩ m² in r²SCAN. In r²SCAN and PBEsol and LAK this cell or the clean one lacks the second, refined self-consistent run, so their difference is less sure.", "r²SCAN": 66.0, "PBEsol": 67.0, "LAK": 63.0}, {"member": "Cu in place of Sc at the Σ11 (113)[1-10] symmetric tilt boundary of Al3Sc (L12), 1.81 per nm²", "note": "The clean boundary has 1.74 fΩ m² in r²SCAN. In r²SCAN and PBEsol and LAK this cell or the clean one lacks the second, refined self-consistent run, so their difference is less sure.", "r²SCAN": -11.0, "PBEsol": -9.0, "LAK": -13.0}, {"member": "Cu in place of Sc at the Σ3 (112)[1-10] symmetric tilt boundary of Al3Sc (L12), 1.22 per nm²", "note": "The clean boundary has 1.78 fΩ m² in r²SCAN. From its start at the searched site the grains slid by 0.4 Å, and neighbours' distances changed by up to 0.5 Å. So the boundary has changed its form, and the added resistance includes that. In r²SCAN and PBEsol and LAK this cell or the clean one lacks the second, refined self-consistent run, so their difference is less sure. In the transmission's longer slab r²SCAN leaves a force of 0.11 eV/Å on a relaxed atom.", "r²SCAN": -4.0, "PBEsol": -2.0, "LAK": -4.0}, {"member": "Cu in place of Sc at the Σ5 (210)[001] symmetric tilt boundary of Al3Sc (L12), 2.68 per nm²", "note": "The clean boundary has 1.54 fΩ m² in r²SCAN. In r²SCAN and PBEsol and LAK this cell or the clean one lacks the second, refined self-consistent run, so their difference is less sure.", "r²SCAN": 46.0, "PBEsol": 50.0, "LAK": 44.0}, {"member": "Cu in place of Sc at the Σ5 (310)[001] symmetric tilt boundary of Al3Sc (L12), 1.89 per nm²", "note": "The clean boundary has 1.79 fΩ m² in r²SCAN. In r²SCAN and PBEsol and LAK this cell or the clean one lacks the second, refined self-consistent run, so their difference is less sure.", "r²SCAN": 39.0, "PBEsol": 39.0, "LAK": 39.0}, {"member": "Cu in place of Si at the (011) twin boundary of NiSi (MnP type), 3.01 per nm²", "note": "The clean boundary has 1.84 fΩ m² in r²SCAN. In r²SCAN the guest hardly binds to this boundary, if at all, so it wouldn't gather there. Its site lies 1.9 Å from the plane. In r²SCAN and PBEsol and LAK this cell or the clean one lacks the second, refined self-consistent run, so their difference is less sure.", "r²SCAN": 31.0, "PBEsol": 30.0, "LAK": 33.0}, {"member": "Cu in place of Si at the (101) twin boundary of NiSi (MnP type), 1.98 per nm²", "note": "The clean boundary has 1.67 fΩ m² in r²SCAN. Few or none of the search's random starts led straight to this form, so a lower one may well exist. In r²SCAN and PBEsol and LAK this cell or the clean one lacks the second, refined self-consistent run, so their difference is less sure.", "r²SCAN": 44.0, "PBEsol": 42.0, "LAK": 46.0}, {"member": "Cu in place of Si at the (110) twin boundary of NiSi (MnP type), 2.94 per nm²", "note": "The clean boundary has 1.17 fΩ m² in r²SCAN. In r²SCAN and PBEsol and LAK this cell or the clean one lacks the second, refined self-consistent run, so their difference is less sure.", "r²SCAN": 31.0, "PBEsol": 28.0, "LAK": 33.0}, {"member": "Cu in place of Si at the (111) twin boundary of NiSi (MnP type), 2.63 per nm²", "note": "The clean boundary has 1.55 fΩ m² in r²SCAN. In r²SCAN the guest hardly binds to this boundary, if at all, so it wouldn't gather there. Its site lies 1.1 Å from the plane. In r²SCAN and PBEsol and LAK this cell or the clean one lacks the second, refined self-consistent run, so their difference is less sure.", "r²SCAN": 6.0, "PBEsol": 9.0, "LAK": 4.0}, {"member": "Cu in place of Si at the (112)[1-10] symmetric tilt boundary of MoSi2 (C11b), 2.44 per nm²", "note": "The clean boundary has 14.8 fΩ m² in r²SCAN. In r²SCAN and PBEsol and LAK this cell or the clean one lacks the second, refined self-consistent run, so their difference is less sure. That matters more in this crystal. In the transmission's longer slab r²SCAN leaves a force of 0.11 eV/Å on a relaxed atom. In r²SCAN, PBEsol and LAK: a crystal has few channels. ", "r²SCAN": 67.0, "PBEsol": 66.0, "LAK": 69.0}, {"member": "Cu in place of Si at the Σ11 (113)[1-10] symmetric tilt boundary of CoSi2 (fluorite), 2.13 per nm²", "note": "The clean boundary has 1.99 fΩ m² in r²SCAN. In r²SCAN and PBEsol and LAK this cell or the clean one lacks the second, refined self-consistent run, so their difference is less sure.", "r²SCAN": -17.0, "PBEsol": -15.0, "LAK": -19.0}, {"member": "Cu in place of Si at the Σ3 (112)[1-10] symmetric tilt boundary of CoSi2 (fluorite), 2.89 per nm²", "note": "The clean boundary has 1.71 fΩ m² in r²SCAN. In r²SCAN and PBEsol and LAK this cell or the clean one lacks the second, refined self-consistent run, so their difference is less sure.", "r²SCAN": 0.0, "PBEsol": 1.0, "LAK": 0.0}, {"member": "Cu in place of Si at the Σ5 (310)[001] symmetric tilt boundary of CoSi2 (fluorite), 1.12 per nm²", "note": "The clean boundary has 2.35 fΩ m² in r²SCAN. Few or none of the search's random starts led straight to this form, so a lower one may well exist. In r²SCAN and PBEsol and LAK this cell or the clean one lacks the second, refined self-consistent run, so their difference is less sure.", "r²SCAN": 3.0, "PBEsol": 4.0, "LAK": 1.0}, {"member": "Cu in place of Si at the Σ9 (221)[1-10] symmetric tilt boundary of CoSi2 (fluorite), 2.36 per nm²", "note": "The clean boundary has 1.98 fΩ m² in r²SCAN. In r²SCAN and PBEsol and LAK this cell or the clean one lacks the second, refined self-consistent run, so their difference is less sure.", "r²SCAN": -12.0, "PBEsol": -11.0, "LAK": -13.0}], "agreement": {"margin": 3.0, "all methods": {"on_each_member's_sign": {"agree": 91, "disagree": 0, "too_close_to_tell": 21}, "on_each_pair's_order": {"agree": 5278, "disagree": 43, "too_close_to_tell": 895}}, "PBEsol against r²SCAN": {"on_each_member's_sign": {"agree": 91, "disagree": 0, "too_close_to_tell": 21}, "on_each_pair's_order": {"agree": 5394, "disagree": 9, "too_close_to_tell": 813}, "mean_difference": -0.125, "mean_absolute_difference_as_percent_of_the_mean_size": 7.6, "mean_absolute_difference_in_changes_between_members_as_percent_of_their_mean_size": 8.3}, "LAK against r²SCAN": {"on_each_member's_sign": {"agree": 95, "disagree": 0, "too_close_to_tell": 17}, "on_each_pair's_order": {"agree": 5475, "disagree": 7, "too_close_to_tell": 734}, "mean_difference": 0.58, "mean_absolute_difference_as_percent_of_the_mean_size": 7.3, "mean_absolute_difference_in_changes_between_members_as_percent_of_their_mean_size": 8.2}, "PBEsol+SOC against r²SCAN": {"on_each_member's_sign": {"agree": 12, "disagree": 0, "too_close_to_tell": 2}, "on_each_pair's_order": {"agree": 80, "disagree": 0, "too_close_to_tell": 11}, "mean_difference": -7.71, "mean_absolute_difference_as_percent_of_the_mean_size": 22.8, "mean_absolute_difference_in_changes_between_members_as_percent_of_their_mean_size": 25.8}}}]}